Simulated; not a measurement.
{"material": "Sr in Au at 600 K", "family": "solutes at the grain boundaries of liners, plugs and other chip metals", "design": {"metal": "Au", "solute": "Sr", "kelvin": 600}, "subject": "A solute's segregation to high-angle grain boundaries of a metal", "method": "The DFT code: r²SCAN with PAW at 420 eV and Gaussian smearing of 0.2 eV, extrapolated to none, with spin where the host is Co, and a starting spin on solutes that may keep one. One solute lies in a crystal of 96 to 128 atoms, or at one of three high-angle boundaries in a periodic bicrystal of 80 to 112. The learned potential PET-OMat (or PET-MAD, for Ti, and for O and F in Co, Mo and W) picks up to four sites at each, and DFT relaxes them. The boundaries' widths, the harmonic vibrations and the thermal expansion come from such a potential. White and Coghlan's isotherm combines the sites. Each energy is corrected, from DFT's stress, for the strain that the cell would release if the grain could swell or the boundary widen. The boundary's stiffness is the potential's.", "check_against_measurements": {"summary": "No usable free energy of one solute was found measured in any of these metals, so the checks are on others. On fourteen pairs in Cu, Ni, Al, Pt and Nb, the change between two solutes was 0.28 eV off, against 0.46 for predicting no change, and on ten in Fe it was 0.55 against 0.35, mostly since P and S were 1.1 and 0.7 eV too strong, with nearly every large change in the right direction. The measured values were about 0.6 of ours, so the error grows with the strength. Four pairs in hcp metals were checked, which is too few for a verdict. Ca and Y in Mg (−0.37 and −0.25 eV) were near the −0.32 and −0.27 that we derived from single boundaries' profiles (Mouhib 2024, whose own value from the peak is about −0.16, and Robson 2016). Co and Cr in Zr were too strong by 1.2 and 0.5 eV, against tracer diffusion's −0.07 and 0 (Corvalán Moya 2007), and the cause is unchecked. In an as-grown Ru film, which needn't be at equilibrium, one impurity that segregates in our calculation wasn't enriched at the boundaries (Wang and co-workers). Nothing checks the deepest site or the added volume, and the clean boundaries' energies, which the reports print, failed a check against hot metals, by threefold in W and Mo.", "properties": {"free energy of segregation to the boundaries": {"bar": "unchecked", "least_change_taken_as_resolved": "0.7 eV"}}, "failed": {"a clean boundary's energy": "an error in a change of 0.60 in the logarithm, against a bar of 0.30 and 0.50 for predicting no change"}}, "limits": "Three ordered boundaries stand for a polycrystal's. The sites fill independently, so solutes neither attract nor repel one another, beyond their own images 5 to 10 Å away. Whether the solute would dissolve or precipitate isn't tested. A site is set aside if the boundary rebuilds around it and stays so without the solute. In the small cell one grain can slide about 1 Å towards a solute. Such sites are kept, and their number is rough. A solute with no preference comes out near −0.05 eV, since the sites that are counted can make several monolayers. The boundaries in Ti, hcp Co and Au include twins or other boundaries of low energy, since some that are more general rebuild in the potential. r²SCAN in the DFT code gives hcp Co a fault of −75 mJ/m², against a measured 27 (Korner 1983), and magnetises Pd, which is held nonmagnetic here. The causes are unchecked. A solute with spin starts from one state in each cell, and no lower one is sought. In test cells of non-magnetic metals, of which only Cu's had a grain boundary, other starts lowered none by more than 0.13 eV, except Co in Au (0.7 eV). At the twist boundaries of Ti and hcp Co, the k-mesh lacks some of the cell's symmetry along its long axis, which the DFT code may warn of. The effect wasn't measured.", "values": [{"property": "volume that one dissolved atom adds", "value": 14.754, "unit": "Å³"}, {"property": "free energy of segregation to the boundaries", "value": -0.944, "unit": "eV"}, {"property": "segregation energy at the deepest site that was calculated", "value": -1.184, "unit": "eV"}], "free_energy_of_segregation_eV_by_kelvin": {"400": -0.983, "500": -0.962, "600": -0.944, "700": -0.931, "800": -0.921, "900": -0.914}, "report": "Au is fcc here, with a = 4.124 Å and a bulk modulus of 153 GPa.\nIn the grain, Sr (in place of one Au, 12 neighbours at 3.03 Å and the next at 4.08) changes the volume by +14.75 Å³, or +84% of one Au atom's. The learned potential PET-OMat relaxed that cell, and r²SCAN's forces on it were too small to ask for a further step.\nThe energy to move one Sr from the grain to each site, without vibrations, so that a negative one attracts it. The learned potential PET-OMat picked and first relaxed these sites, and r²SCAN in the DFT code relaxed them further wherever its forces asked for that. A site's number names a place in that clean boundary, and is the same for every solute in this metal. Its count can take in other sites that are nearly alike.\n  Σ9(221) tilt, clean 0.28 J/m² at 0 K:\n    -1.18 eV, counted as 7.8 sites/nm² (in place of one Au, 0.9 Å from site 3, with like sites only 2.92 Å apart, 15 neighbours at 3.11–3.61 Å and the next at 4.07)\n    -0.82 eV, counted as 3.9 sites/nm² (in place of one Au, 0.8 Å from site 10, with like sites only 2.92 Å apart, 16 neighbours at 3.07–3.91 Å and the next at 4.65)\n    -0.56 eV, counted as 3.9 sites/nm² (in place of one Au, 0.5 Å from site 4, with like sites only 2.92 Å apart, 13 neighbours at 2.97–3.52 Å and the next at 4.22)\n  Σ11(113) tilt, clean 0.12 J/m² at 0 K:\n    -0.47 eV, counted as 7.1 sites/nm² (in place of one Au, 0.1 Å from site 3, with like sites only 2.92 Å apart, 12 neighbours at 2.99–3.15 Å and the next at 3.96)\n    -0.34 eV, counted as 14.2 sites/nm² (in place of one Au, 0.4 Å from site 1, with like sites only 2.75 Å apart, 11 neighbours at 2.88–3.19 Å and the next at 3.73)\n    -0.13 eV, counted as 14.2 sites/nm² (in place of one Au, 0.1 Å from site 2, with like sites only 2.92 Å apart, 12 neighbours at 2.96–3.07 Å and the next at 3.89)\n  Σ5(100) twist, clean 0.32 J/m² at 0 K:\n    -1.07 eV, counted as 4.7 sites/nm² (in place of one Au, with the grains slid, 12 neighbours at 3.10–3.17 Å and the next at 3.92)\n    -0.72 eV, counted as 18.8 sites/nm² (in place of one Au, 0.6 Å from site 4, with like sites only 2.85 Å apart, 12 neighbours at 3.05–3.48 Å and the next at 3.80)\n    Sites set aside, since the metal stayed rebuilt in the potential once the solute was gone: 4.\nTo the three boundaries together, at 600 K and a quarter of a monolayer, the free energy of segregation is -0.94 eV. It would be -0.99 without the vibrations and thermal expansion, which are the learned potential's, on the structures that it relaxed.\nThe isotherm gives every solute a lone atom's energy, even on neighbouring sites. If only every second one could fill where like sites are marked as close, and no site but those listed, the free energy would be -0.82 eV.", "cells": [{"cell": "clean grain", "dft_version": "0.2.0", "k_mesh": [6, 6, 6], "energy_eV": -1421658.4147126144, "stress_GPa": [[-0.0061, 0.0, 0.0], [0.0, -0.0061, 0.0], [0.0, 0.0, -0.0061]], "total_site_moment_bohr_magnetons": 0.0, "start_made_by": "the ideal lattice", "start_angstrom": {"symbols": ["Au", "Au", "Au", "Au", "Au", "Au", "Au", "Au", "Au", "Au", "Au", "Au", "Au", "Au", "Au", "Au", "Au", "Au", "Au", "Au", "Au", "Au", "Au", "Au", "Au", "Au", "Au", "Au", "Au", "Au", "Au", "Au", "Au", "Au", "Au", "Au", "Au", "Au", "Au", "Au", "Au", "Au", "Au", "Au", "Au", "Au", "Au", "Au", "Au", "Au", "Au", "Au", "Au", "Au", "Au", "Au", "Au", "Au", "Au", "Au", "Au", "Au", "Au", "Au", "Au", "Au", "Au", "Au", "Au", "Au", "Au", "Au", "Au", "Au", "Au", "Au", "Au", "Au", "Au", "Au", "Au", "Au", "Au", "Au", "Au", "Au", "Au", "Au", "Au", "Au", "Au", "Au", "Au", "Au", "Au", "Au", "Au", "Au", "Au", "Au", "Au", "Au", "Au", "Au", "Au", "Au", "Au", "Au"], "cell": [[12.3729, 0.0, 0.0], [0.0, 12.3729, 0.0], [0.0, 0.0, 12.3729]], "positions": [[0.0, 0.0, 0.0], [0.0, 2.06215, 2.06215], [2.06215, 0.0, 2.06215], [2.06215, 2.06215, 0.0], [0.0, 0.0, 4.1243], [0.0, 2.06215, 6.18645], [2.06215, 0.0, 6.18645], [2.06215, 2.06215, 4.1243], [0.0, 0.0, 8.2486], [0.0, 2.06215, 10.31075], [2.06215, 0.0, 10.31075], [2.06215, 2.06215, 8.2486], [0.0, 4.1243, 0.0], [0.0, 6.18645, 2.06215], [2.06215, 4.1243, 2.06215], [2.06215, 6.18645, 0.0], [0.0, 4.1243, 4.1243], [0.0, 6.18645, 6.18645], [2.06215, 4.1243, 6.18645], [2.06215, 6.18645, 4.1243], [0.0, 4.1243, 8.2486], [0.0, 6.18645, 10.31075], [2.06215, 4.1243, 10.31075], [2.06215, 6.18645, 8.2486], [0.0, 8.2486, 0.0], [0.0, 10.31075, 2.06215], [2.06215, 8.2486, 2.06215], [2.06215, 10.31075, 0.0], [0.0, 8.2486, 4.1243], [0.0, 10.31075, 6.18645], [2.06215, 8.2486, 6.18645], [2.06215, 10.31075, 4.1243], [0.0, 8.2486, 8.2486], [0.0, 10.31075, 10.31075], [2.06215, 8.2486, 10.31075], [2.06215, 10.31075, 8.2486], [4.1243, 0.0, 0.0], [4.1243, 2.06215, 2.06215], [6.18645, 0.0, 2.06215], [6.18645, 2.06215, 0.0], [4.1243, 0.0, 4.1243], [4.1243, 2.06215, 6.18645], [6.18645, 0.0, 6.18645], [6.18645, 2.06215, 4.1243], [4.1243, 0.0, 8.2486], [4.1243, 2.06215, 10.31075], [6.18645, 0.0, 10.31075], [6.18645, 2.06215, 8.2486], [4.1243, 4.1243, 0.0], [4.1243, 6.18645, 2.06215], [6.18645, 4.1243, 2.06215], [6.18645, 6.18645, 0.0], [4.1243, 4.1243, 4.1243], [4.1243, 6.18645, 6.18645], [6.18645, 4.1243, 6.18645], [6.18645, 6.18645, 4.1243], [4.1243, 4.1243, 8.2486], [4.1243, 6.18645, 10.31075], [6.18645, 4.1243, 10.31075], [6.18645, 6.18645, 8.2486], [4.1243, 8.2486, 0.0], [4.1243, 10.31075, 2.06215], [6.18645, 8.2486, 2.06215], [6.18645, 10.31075, 0.0], [4.1243, 8.2486, 4.1243], [4.1243, 10.31075, 6.18645], [6.18645, 8.2486, 6.18645], [6.18645, 10.31075, 4.1243], [4.1243, 8.2486, 8.2486], [4.1243, 10.31075, 10.31075], [6.18645, 8.2486, 10.31075], [6.18645, 10.31075, 8.2486], [8.2486, 0.0, 0.0], [8.2486, 2.06215, 2.06215], [10.31075, 0.0, 2.06215], [10.31075, 2.06215, 0.0], [8.2486, 0.0, 4.1243], [8.2486, 2.06215, 6.18645], [10.31075, 0.0, 6.18645], [10.31075, 2.06215, 4.1243], [8.2486, 0.0, 8.2486], [8.2486, 2.06215, 10.31075], [10.31075, 0.0, 10.31075], [10.31075, 2.06215, 8.2486], [8.2486, 4.1243, 0.0], [8.2486, 6.18645, 2.06215], [10.31075, 4.1243, 2.06215], [10.31075, 6.18645, 0.0], [8.2486, 4.1243, 4.1243], [8.2486, 6.18645, 6.18645], [10.31075, 4.1243, 6.18645], [10.31075, 6.18645, 4.1243], [8.2486, 4.1243, 8.2486], [8.2486, 6.18645, 10.31075], [10.31075, 4.1243, 10.31075], [10.31075, 6.18645, 8.2486], [8.2486, 8.2486, 0.0], [8.2486, 10.31075, 2.06215], [10.31075, 8.2486, 2.06215], [10.31075, 10.31075, 0.0], [8.2486, 8.2486, 4.1243], [8.2486, 10.31075, 6.18645], [10.31075, 8.2486, 6.18645], [10.31075, 10.31075, 4.1243], [8.2486, 8.2486, 8.2486], [8.2486, 10.31075, 10.31075], [10.31075, 8.2486, 10.31075], [10.31075, 10.31075, 8.2486]]}, "relaxed_by_dft_angstrom": {"symbols": ["Au", "Au", "Au", "Au", "Au", "Au", "Au", "Au", "Au", "Au", "Au", "Au", "Au", "Au", "Au", "Au", "Au", "Au", "Au", "Au", "Au", "Au", "Au", "Au", "Au", "Au", "Au", "Au", "Au", "Au", "Au", "Au", "Au", "Au", "Au", "Au", "Au", "Au", "Au", "Au", "Au", "Au", "Au", "Au", "Au", "Au", "Au", "Au", "Au", "Au", "Au", "Au", "Au", "Au", "Au", "Au", "Au", "Au", "Au", "Au", "Au", "Au", "Au", "Au", "Au", "Au", "Au", "Au", "Au", "Au", "Au", "Au", "Au", "Au", "Au", "Au", "Au", "Au", "Au", "Au", "Au", "Au", "Au", "Au", "Au", "Au", "Au", "Au", "Au", "Au", "Au", "Au", "Au", "Au", "Au", "Au", "Au", "Au", "Au", "Au", "Au", "Au", "Au", "Au", "Au", "Au", "Au", "Au"], "cell": [[12.3729, 0.0, 0.0], [0.0, 12.3729, 0.0], [0.0, 0.0, 12.3729]], "positions": [[0.0, 0.0, 0.0], [0.0, 2.06215, 2.06215], [2.06215, 0.0, 2.06215], [2.06215, 2.06215, 0.0], [0.0, 0.0, 4.1243], [0.0, 2.06215, 6.18645], [2.06215, 0.0, 6.18645], [2.06215, 2.06215, 4.1243], [0.0, 0.0, 8.2486], [0.0, 2.06215, 10.31075], [2.06215, 0.0, 10.31075], [2.06215, 2.06215, 8.2486], [0.0, 4.1243, 0.0], [0.0, 6.18645, 2.06215], [2.06215, 4.1243, 2.06215], [2.06215, 6.18645, 0.0], [0.0, 4.1243, 4.1243], [0.0, 6.18645, 6.18645], [2.06215, 4.1243, 6.18645], [2.06215, 6.18645, 4.1243], [0.0, 4.1243, 8.2486], [0.0, 6.18645, 10.31075], [2.06215, 4.1243, 10.31075], [2.06215, 6.18645, 8.2486], [0.0, 8.2486, 0.0], [0.0, 10.31075, 2.06215], [2.06215, 8.2486, 2.06215], [2.06215, 10.31075, 0.0], [0.0, 8.2486, 4.1243], [0.0, 10.31075, 6.18645], [2.06215, 8.2486, 6.18645], [2.06215, 10.31075, 4.1243], [0.0, 8.2486, 8.2486], [0.0, 10.31075, 10.31075], [2.06215, 8.2486, 10.31075], [2.06215, 10.31075, 8.2486], [4.1243, 0.0, 0.0], [4.1243, 2.06215, 2.06215], [6.18645, 0.0, 2.06215], [6.18645, 2.06215, 0.0], [4.1243, 0.0, 4.1243], [4.1243, 2.06215, 6.18645], [6.18645, 0.0, 6.18645], [6.18645, 2.06215, 4.1243], [4.1243, 0.0, 8.2486], [4.1243, 2.06215, 10.31075], [6.18645, 0.0, 10.31075], [6.18645, 2.06215, 8.2486], [4.1243, 4.1243, 0.0], [4.1243, 6.18645, 2.06215], [6.18645, 4.1243, 2.06215], [6.18645, 6.18645, 0.0], [4.1243, 4.1243, 4.1243], [4.1243, 6.18645, 6.18645], [6.18645, 4.1243, 6.18645], [6.18645, 6.18645, 4.1243], [4.1243, 4.1243, 8.2486], [4.1243, 6.18645, 10.31075], [6.18645, 4.1243, 10.31075], [6.18645, 6.18645, 8.2486], [4.1243, 8.2486, 0.0], [4.1243, 10.31075, 2.06215], [6.18645, 8.2486, 2.06215], [6.18645, 10.31075, 0.0], [4.1243, 8.2486, 4.1243], [4.1243, 10.31075, 6.18645], [6.18645, 8.2486, 6.18645], [6.18645, 10.31075, 4.1243], [4.1243, 8.2486, 8.2486], [4.1243, 10.31075, 10.31075], [6.18645, 8.2486, 10.31075], [6.18645, 10.31075, 8.2486], [8.2486, 0.0, 0.0], [8.2486, 2.06215, 2.06215], [10.31075, 0.0, 2.06215], [10.31075, 2.06215, 0.0], [8.2486, 0.0, 4.1243], [8.2486, 2.06215, 6.18645], [10.31075, 0.0, 6.18645], [10.31075, 2.06215, 4.1243], [8.2486, 0.0, 8.2486], [8.2486, 2.06215, 10.31075], [10.31075, 0.0, 10.31075], [10.31075, 2.06215, 8.2486], [8.2486, 4.1243, 0.0], [8.2486, 6.18645, 2.06215], [10.31075, 4.1243, 2.06215], [10.31075, 6.18645, 0.0], [8.2486, 4.1243, 4.1243], [8.2486, 6.18645, 6.18645], [10.31075, 4.1243, 6.18645], [10.31075, 6.18645, 4.1243], [8.2486, 4.1243, 8.2486], [8.2486, 6.18645, 10.31075], [10.31075, 4.1243, 10.31075], [10.31075, 6.18645, 8.2486], [8.2486, 8.2486, 0.0], [8.2486, 10.31075, 2.06215], [10.31075, 8.2486, 2.06215], [10.31075, 10.31075, 0.0], [8.2486, 8.2486, 4.1243], [8.2486, 10.31075, 6.18645], [10.31075, 8.2486, 6.18645], [10.31075, 10.31075, 4.1243], [8.2486, 8.2486, 8.2486], [8.2486, 10.31075, 10.31075], [10.31075, 8.2486, 10.31075], [10.31075, 10.31075, 8.2486]]}}, {"cell": "grain with one Sr", "site": "in place of one Au, 12 neighbours at 3.03 Å and the next at 4.08", "energy_from_the_grain_eV": 0.0, "k_mesh": [6, 6, 6], "energy_eV": -1412051.2669215067, "stress_GPa": [[-1.1963, -0.0, -0.0], [-0.0, -1.1963, 0.0], [-0.0, 0.0, -1.1963]], "total_site_moment_bohr_magnetons": 0.0, "start_made_by": "relaxation in the learned potential PET-OMat", "start_angstrom": {"symbols": ["Sr", "Au", "Au", "Au", "Au", "Au", "Au", "Au", "Au", "Au", "Au", "Au", "Au", "Au", "Au", "Au", "Au", "Au", "Au", "Au", "Au", "Au", "Au", "Au", "Au", "Au", "Au", "Au", "Au", "Au", "Au", "Au", "Au", "Au", "Au", "Au", "Au", "Au", "Au", "Au", "Au", "Au", "Au", "Au", "Au", "Au", "Au", "Au", "Au", "Au", "Au", "Au", "Au", "Au", "Au", "Au", "Au", "Au", "Au", "Au", "Au", "Au", "Au", "Au", "Au", "Au", "Au", "Au", "Au", "Au", "Au", "Au", "Au", "Au", "Au", "Au", "Au", "Au", "Au", "Au", "Au", "Au", "Au", "Au", "Au", "Au", "Au", "Au", "Au", "Au", "Au", "Au", "Au", "Au", "Au", "Au", "Au", "Au", "Au", "Au", "Au", "Au", "Au", "Au", "Au", "Au", "Au", "Au"], "cell": [[12.3729, 0.0, 0.0], [0.0, 12.3729, 0.0], [0.0, 0.0, 12.3729]], "positions": [[0.001142, 0.002503, 0.005775], [0.001142, 2.145437, 2.148709], [2.144075, 0.002503, 2.148709], [2.144075, 2.145437, 0.005775], [0.001142, 0.002503, 4.081819], [0.001142, 2.048333, 6.192225], [2.046971, 0.002503, 6.192225], [2.07623, 2.077592, 4.152356], [0.001142, 0.002503, 8.302632], [0.001142, 2.145437, 10.235742], [2.144075, 0.002503, 10.235742], [2.07623, 2.077592, 8.232095], [0.001142, 4.078547, 0.005775], [0.001142, 6.188953, 2.051605], [2.07623, 4.149084, 2.080864], [2.046971, 6.188953, 0.005775], [0.001142, 4.171798, 4.17507], [0.001142, 6.188953, 6.192225], [2.072374, 4.129514, 6.192225], [2.072374, 6.188953, 4.132786], [0.001142, 4.171798, 8.20938], [0.001142, 6.188953, 10.332846], [2.07623, 4.149084, 10.303587], [2.072374, 6.188953, 8.251664], [0.001142, 8.29936, 0.005775], [0.001142, 10.23247, 2.148709], [2.07623, 8.228823, 2.080864], [2.144075, 10.23247, 0.005775], [0.001142, 8.206108, 4.17507], [0.001142, 10.329573, 6.192225], [2.072374, 8.248392, 6.192225], [2.07623, 10.300315, 4.152356], [0.001142, 8.206108, 8.20938], [0.001142, 10.23247, 10.235742], [2.07623, 8.228823, 10.303587], [2.07623, 10.300315, 8.232095], [4.077185, 0.002503, 0.005775], [4.147722, 2.077592, 2.080864], [6.187592, 0.002503, 2.051605], [6.187592, 2.048333, 0.005775], [4.170436, 0.002503, 4.17507], [4.128152, 2.073736, 6.192225], [6.187592, 0.002503, 6.192225], [6.187592, 2.073736, 4.132786], [4.170436, 0.002503, 8.20938], [4.147722, 2.077592, 10.303587], [6.187592, 0.002503, 10.332846], [6.187592, 2.073736, 8.251664], [4.170436, 4.171798, 0.005775], [4.128152, 6.188953, 2.077008], [6.187592, 4.129514, 2.077008], [6.187592, 6.188953, 0.005775], [4.130688, 4.132049, 4.135321], [4.129369, 6.188953, 6.192225], [6.187592, 4.13073, 6.192225], [6.187592, 6.188953, 4.134003], [4.130688, 4.132049, 8.249129], [4.128152, 6.188953, 10.307443], [6.187592, 4.129514, 10.307443], [6.187592, 6.188953, 8.250448], [4.170436, 8.206108, 0.005775], [4.147722, 10.300315, 2.080864], [6.187592, 8.248392, 2.077008], [6.187592, 10.329573, 0.005775], [4.130688, 8.245857, 4.135321], [4.128152, 10.304171, 6.192225], [6.187592, 8.247176, 6.192225], [6.187592, 10.304171, 4.132786], [4.130688, 8.245857, 8.249129], [4.147722, 10.300315, 10.303587], [6.187592, 8.248392, 10.307443], [6.187592, 10.304171, 8.251664], [8.297998, 0.002503, 0.005775], [8.227461, 2.077592, 2.080864], [10.231108, 0.002503, 2.148709], [10.231108, 2.145437, 0.005775], [8.204747, 0.002503, 4.17507], [8.247031, 2.073736, 6.192225], [10.328212, 0.002503, 6.192225], [10.298953, 2.077592, 4.152356], [8.204747, 0.002503, 8.20938], [8.227461, 2.077592, 10.303587], [10.231108, 0.002503, 10.235742], [10.298953, 2.077592, 8.232095], [8.204747, 4.171798, 0.005775], [8.247031, 6.188953, 2.077008], [10.298953, 4.149084, 2.080864], [10.328212, 6.188953, 0.005775], [8.244495, 4.132049, 4.135321], [8.245814, 6.188953, 6.192225], [10.302809, 4.129514, 6.192225], [10.302809, 6.188953, 4.132786], [8.244495, 4.132049, 8.249129], [8.247031, 6.188953, 10.307443], [10.298953, 4.149084, 10.303587], [10.302809, 6.188953, 8.251664], [8.204747, 8.206108, 0.005775], [8.227461, 10.300315, 2.080864], [10.298953, 8.228823, 2.080864], [10.231108, 10.23247, 0.005775], [8.244495, 8.245857, 4.135321], [8.247031, 10.304171, 6.192225], [10.302809, 8.248392, 6.192225], [10.298953, 10.300315, 4.152356], [8.244495, 8.245857, 8.249129], [8.227461, 10.300315, 10.303587], [10.298953, 8.228823, 10.303587], [10.298953, 10.300315, 8.232095]]}, "relaxed_by_dft_angstrom": {"symbols": ["Sr", "Au", "Au", "Au", "Au", "Au", "Au", "Au", "Au", "Au", "Au", "Au", "Au", "Au", "Au", "Au", "Au", "Au", "Au", "Au", "Au", "Au", "Au", "Au", "Au", "Au", "Au", "Au", "Au", "Au", "Au", "Au", "Au", "Au", "Au", "Au", "Au", "Au", "Au", "Au", "Au", "Au", "Au", "Au", "Au", "Au", "Au", "Au", "Au", "Au", "Au", "Au", "Au", "Au", "Au", "Au", "Au", "Au", "Au", "Au", "Au", "Au", "Au", "Au", "Au", "Au", "Au", "Au", "Au", "Au", "Au", "Au", "Au", "Au", "Au", "Au", "Au", "Au", "Au", "Au", "Au", "Au", "Au", "Au", "Au", "Au", "Au", "Au", "Au", "Au", "Au", "Au", "Au", "Au", "Au", "Au", "Au", "Au", "Au", "Au", "Au", "Au", "Au", "Au", "Au", "Au", "Au", "Au"], "cell": [[12.3729, 0.0, 0.0], [0.0, 12.3729, 0.0], [0.0, 0.0, 12.3729]], "positions": [[0.001142, 0.002503, 0.005775], [0.001142, 2.145437, 2.148709], [2.144075, 0.002503, 2.148709], [2.144075, 2.145437, 0.005775], [0.001142, 0.002503, 4.081819], [0.001142, 2.048333, 6.192225], [2.046971, 0.002503, 6.192225], [2.07623, 2.077592, 4.152356], [0.001142, 0.002503, 8.302632], [0.001142, 2.145437, 10.235742], [2.144075, 0.002503, 10.235742], [2.07623, 2.077592, 8.232095], [0.001142, 4.078547, 0.005775], [0.001142, 6.188953, 2.051605], [2.07623, 4.149084, 2.080864], [2.046971, 6.188953, 0.005775], [0.001142, 4.171798, 4.17507], [0.001142, 6.188953, 6.192225], [2.072374, 4.129514, 6.192225], [2.072374, 6.188953, 4.132786], [0.001142, 4.171798, 8.20938], [0.001142, 6.188953, 10.332846], [2.07623, 4.149084, 10.303587], [2.072374, 6.188953, 8.251664], [0.001142, 8.29936, 0.005775], [0.001142, 10.23247, 2.148709], [2.07623, 8.228823, 2.080864], [2.144075, 10.23247, 0.005775], [0.001142, 8.206108, 4.17507], [0.001142, 10.329574, 6.192225], [2.072374, 8.248392, 6.192225], [2.07623, 10.300315, 4.152356], [0.001142, 8.206108, 8.20938], [0.001142, 10.23247, 10.235742], [2.07623, 8.228823, 10.303587], [2.07623, 10.300315, 8.232095], [4.077185, 0.002503, 0.005775], [4.147722, 2.077592, 2.080864], [6.187592, 0.002503, 2.051605], [6.187592, 2.048333, 0.005775], [4.170436, 0.002503, 4.17507], [4.128152, 2.073736, 6.192225], [6.187592, 0.002503, 6.192225], [6.187592, 2.073736, 4.132786], [4.170436, 0.002503, 8.20938], [4.147722, 2.077592, 10.303587], [6.187592, 0.002503, 10.332846], [6.187592, 2.073736, 8.251664], [4.170436, 4.171798, 0.005775], [4.128152, 6.188953, 2.077008], [6.187592, 4.129514, 2.077008], [6.187592, 6.188953, 0.005775], [4.130688, 4.132049, 4.135321], [4.129369, 6.188953, 6.192225], [6.187592, 4.130731, 6.192225], [6.187592, 6.188953, 4.134003], [4.130688, 4.132049, 8.249129], [4.128152, 6.188953, 10.307443], [6.187592, 4.129514, 10.307443], [6.187592, 6.188953, 8.250448], [4.170436, 8.206108, 0.005775], [4.147722, 10.300315, 2.080864], [6.187592, 8.248392, 2.077008], [6.187592, 10.329574, 0.005775], [4.130688, 8.245857, 4.135321], [4.128152, 10.304171, 6.192225], [6.187592, 8.247176, 6.192225], [6.187592, 10.304171, 4.132786], [4.130688, 8.245857, 8.249129], [4.147722, 10.300315, 10.303587], [6.187592, 8.248392, 10.307443], [6.187592, 10.304171, 8.251664], [8.297998, 0.002503, 0.005775], [8.227461, 2.077592, 2.080864], [10.231108, 0.002503, 2.148709], [10.231108, 2.145437, 0.005775], [8.204747, 0.002503, 4.17507], [8.247031, 2.073736, 6.192225], [10.328212, 0.002503, 6.192225], [10.298953, 2.077592, 4.152356], [8.204747, 0.002503, 8.20938], [8.227461, 2.077592, 10.303587], [10.231108, 0.002503, 10.235742], [10.298953, 2.077592, 8.232095], [8.204747, 4.171798, 0.005775], [8.247031, 6.188953, 2.077008], [10.298953, 4.149084, 2.080864], [10.328212, 6.188953, 0.005775], [8.244495, 4.132049, 4.135321], [8.245814, 6.188953, 6.192225], [10.302809, 4.129514, 6.192225], [10.302809, 6.188953, 4.132786], [8.244495, 4.132049, 8.249129], [8.247031, 6.188953, 10.307443], [10.298953, 4.149084, 10.303587], [10.302809, 6.188953, 8.251664], [8.204747, 8.206108, 0.005775], [8.227461, 10.300315, 2.080864], [10.298953, 8.228823, 2.080864], [10.231108, 10.23247, 0.005775], [8.244495, 8.245857, 4.135321], [8.247031, 10.304171, 6.192225], [10.302809, 8.248392, 6.192225], [10.298953, 10.300315, 4.152356], [8.244495, 8.245857, 8.249129], [8.227461, 10.300315, 10.303587], [10.298953, 8.228823, 10.303587], [10.298953, 10.300315, 8.232095]]}}, {"cell": "clean Σ9(221) tilt boundary", "k_mesh": [4, 4, 2], "energy_eV": -1263693.6479817806, "stress_GPa": [[1.8215, -0.0, -0.0], [-0.0, 0.8446, -0.0224], [-0.0, -0.0224, 0.1522]], "total_site_moment_bohr_magnetons": 0.0, "start_made_by": "relaxation in the learned potential PET-OMat", "start_angstrom": {"symbols": ["Au", "Au", "Au", "Au", "Au", "Au", "Au", "Au", "Au", "Au", "Au", "Au", "Au", "Au", "Au", "Au", "Au", "Au", "Au", "Au", "Au", "Au", "Au", "Au", "Au", "Au", "Au", "Au", "Au", "Au", "Au", "Au", "Au", "Au", "Au", "Au", "Au", "Au", "Au", "Au", "Au", "Au", "Au", "Au", "Au", "Au", "Au", "Au", "Au", "Au", "Au", "Au", "Au", "Au", "Au", "Au", "Au", "Au", "Au", "Au", "Au", "Au", "Au", "Au", "Au", "Au", "Au", "Au", "Au", "Au", "Au", "Au", "Au", "Au", "Au", "Au", "Au", "Au", "Au", "Au", "Au", "Au", "Au", "Au", "Au", "Au", "Au", "Au", "Au", "Au", "Au", "Au", "Au", "Au", "Au", "Au"], "cell": [[8.748961, -0.0, -0.0], [-0.0, 8.748961, -0.0], [-0.0, 0.874896, 22.723757]], "positions": [[0.733412, 8.960013, 17.651786], [2.191572, 2.654693, 18.190773], [0.733412, 5.008933, 18.8799], [2.191572, 7.443583, 19.701152], [0.733412, 1.157521, 20.371398], [2.191572, 3.588873, 20.951993], [0.733412, 5.997183, 21.730097], [2.191572, 8.419217, 22.417087], [0.733412, 1.274692, 0.333305], [2.191572, 3.696726, 1.020296], [0.733412, 6.105035, 1.798399], [2.191572, 8.536388, 2.378995], [0.733412, 2.250326, 3.049241], [2.191572, 4.684976, 3.870492], [0.733412, 7.039216, 4.559619], [2.191572, 0.733896, 5.098607], [2.191572, 6.579051, 16.989356], [0.733412, 2.227644, 15.759791], [2.191572, 4.598527, 15.063931], [0.733412, 7.06246, 14.569688], [2.191572, 0.665099, 13.858661], [0.733412, 3.07793, 13.030464], [2.191572, 5.591557, 12.386317], [0.733412, 8.031318, 11.790418], [2.191572, 1.662591, 10.959975], [0.733412, 4.102352, 10.364076], [2.191572, 6.615979, 9.719929], [0.733412, 9.02881, 8.891731], [2.191572, 2.631449, 8.180705], [0.733412, 5.095382, 7.686462], [2.191572, 7.466265, 6.990602], [0.733412, 3.114858, 5.761037], [3.649732, 8.960013, 17.651786], [5.107893, 2.654693, 18.190773], [3.649732, 5.008933, 18.8799], [5.107893, 7.443583, 19.701152], [3.649732, 1.157521, 20.371398], [5.107893, 3.588873, 20.951993], [3.649732, 5.997183, 21.730097], [5.107893, 8.419217, 22.417087], [3.649732, 1.274692, 0.333305], [5.107893, 3.696726, 1.020296], [3.649732, 6.105035, 1.798399], [5.107893, 8.536388, 2.378995], [3.649732, 2.250326, 3.049241], [5.107893, 4.684976, 3.870492], [3.649732, 7.039216, 4.559619], [5.107893, 0.733896, 5.098607], [5.107893, 6.579051, 16.989356], [3.649732, 2.227644, 15.759791], [5.107893, 4.598527, 15.063931], [3.649732, 7.06246, 14.569688], [5.107893, 0.665099, 13.858661], [3.649732, 3.07793, 13.030464], [5.107893, 5.591557, 12.386317], [3.649732, 8.031318, 11.790418], [5.107893, 1.662591, 10.959975], [3.649732, 4.102352, 10.364076], [5.107893, 6.615979, 9.719929], [3.649732, 9.02881, 8.891731], [5.107893, 2.631449, 8.180705], [3.649732, 5.095382, 7.686462], [5.107893, 7.466265, 6.990602], [3.649732, 3.114858, 5.761037], [6.566053, 8.960013, 17.651786], [8.024213, 2.654693, 18.190773], [6.566053, 5.008933, 18.8799], [8.024213, 7.443583, 19.701152], [6.566053, 1.157521, 20.371398], [8.024213, 3.588873, 20.951993], [6.566053, 5.997183, 21.730097], [8.024213, 8.419217, 22.417087], [6.566053, 1.274692, 0.333305], [8.024213, 3.696726, 1.020296], [6.566053, 6.105035, 1.798399], [8.024213, 8.536388, 2.378995], [6.566053, 2.250326, 3.049241], [8.024213, 4.684976, 3.870492], [6.566053, 7.039216, 4.559619], [8.024213, 0.733896, 5.098607], [8.024213, 6.579051, 16.989356], [6.566053, 2.227644, 15.759791], [8.024213, 4.598527, 15.063931], [6.566053, 7.06246, 14.569688], [8.024213, 0.665099, 13.858661], [6.566053, 3.07793, 13.030464], [8.024213, 5.591557, 12.386317], [6.566053, 8.031318, 11.790418], [8.024213, 1.662591, 10.959975], [6.566053, 4.102352, 10.364076], [8.024213, 6.615979, 9.719929], [6.566053, 9.02881, 8.891731], [8.024213, 2.631449, 8.180705], [6.566053, 5.095382, 7.686462], [8.024213, 7.466265, 6.990602], [6.566053, 3.114858, 5.761037]]}, "relaxed_by_dft_angstrom": {"symbols": ["Au", "Au", "Au", "Au", "Au", "Au", "Au", "Au", "Au", "Au", "Au", "Au", "Au", "Au", "Au", "Au", "Au", "Au", "Au", "Au", "Au", "Au", "Au", "Au", "Au", "Au", "Au", "Au", "Au", "Au", "Au", "Au", "Au", "Au", "Au", "Au", "Au", "Au", "Au", "Au", "Au", "Au", "Au", "Au", "Au", "Au", "Au", "Au", "Au", "Au", "Au", "Au", "Au", "Au", "Au", "Au", "Au", "Au", "Au", "Au", "Au", "Au", "Au", "Au", "Au", "Au", "Au", "Au", "Au", "Au", "Au", "Au", "Au", "Au", "Au", "Au", "Au", "Au", "Au", "Au", "Au", "Au", "Au", "Au", "Au", "Au", "Au", "Au", "Au", "Au", "Au", "Au", "Au", "Au", "Au", "Au"], "cell": [[8.748961, 0.0, 0.0], [0.0, 8.748961, 0.0], [0.0, 0.874896, 22.723757]], "positions": [[0.733412, 8.955521, 17.629233], [2.191572, 2.656861, 18.177018], [0.733412, 5.007063, 18.882518], [2.191572, 7.455437, 19.694462], [0.733412, 1.166417, 20.348328], [2.191572, 3.591299, 20.96301], [0.733412, 6.002419, 21.722182], [2.191572, 8.431066, 22.413244], [0.733412, 1.262843, 0.337149], [2.191572, 3.69149, 1.02821], [0.733412, 6.10261, 1.787383], [2.191572, 8.527492, 2.402065], [0.733412, 2.238472, 3.055931], [2.191572, 4.686846, 3.867875], [0.733412, 7.037048, 4.573375], [2.191572, 0.738388, 5.12116], [2.191572, 6.568374, 16.993431], [0.733412, 2.22723, 15.748321], [2.191572, 4.59751, 15.075037], [0.733412, 7.068918, 14.577137], [2.191572, 0.666951, 13.856788], [0.733412, 3.088457, 13.025806], [2.191572, 5.590352, 12.39871], [0.733412, 8.030089, 11.785881], [2.191572, 1.66382, 10.964511], [0.733412, 4.103557, 10.351683], [2.191572, 6.605452, 9.724587], [0.733412, 9.026958, 8.893605], [2.191572, 2.624991, 8.173255], [0.733412, 5.096399, 7.675355], [2.191572, 7.466679, 7.002071], [0.733412, 3.125535, 5.756962], [3.649732, 8.955521, 17.629233], [5.107893, 2.656861, 18.177018], [3.649732, 5.007063, 18.882518], [5.107893, 7.455437, 19.694462], [3.649732, 1.166417, 20.348328], [5.107893, 3.591299, 20.96301], [3.649732, 6.002419, 21.722182], [5.107893, 8.431066, 22.413244], [3.649732, 1.262843, 0.337149], [5.107893, 3.69149, 1.02821], [3.649732, 6.10261, 1.787383], [5.107893, 8.527492, 2.402065], [3.649732, 2.238472, 3.055931], [5.107893, 4.686846, 3.867875], [3.649732, 7.037048, 4.573375], [5.107893, 0.738388, 5.12116], [5.107893, 6.568374, 16.993431], [3.649732, 2.22723, 15.748321], [5.107893, 4.59751, 15.075037], [3.649732, 7.068918, 14.577137], [5.107893, 0.666951, 13.856788], [3.649732, 3.088457, 13.025806], [5.107893, 5.590352, 12.39871], [3.649732, 8.030089, 11.785881], [5.107893, 1.66382, 10.964511], [3.649732, 4.103557, 10.351683], [5.107893, 6.605452, 9.724587], [3.649732, 9.026958, 8.893605], [5.107893, 2.624991, 8.173255], [3.649732, 5.096399, 7.675355], [5.107893, 7.466679, 7.002071], [3.649732, 3.125535, 5.756962], [6.566053, 8.955521, 17.629233], [8.024213, 2.656861, 18.177018], [6.566053, 5.007063, 18.882518], [8.024213, 7.455437, 19.694462], [6.566053, 1.166417, 20.348328], [8.024213, 3.591299, 20.96301], [6.566053, 6.002419, 21.722182], [8.024213, 8.431066, 22.413244], [6.566053, 1.262843, 0.337149], [8.024213, 3.69149, 1.02821], [6.566053, 6.10261, 1.787383], [8.024213, 8.527492, 2.402065], [6.566053, 2.238472, 3.055931], [8.024213, 4.686846, 3.867875], [6.566053, 7.037048, 4.573375], [8.024213, 0.738388, 5.12116], [8.024213, 6.568374, 16.993431], [6.566053, 2.22723, 15.748321], [8.024213, 4.59751, 15.075037], [6.566053, 7.068918, 14.577137], [8.024213, 0.666951, 13.856788], [6.566053, 3.088457, 13.025806], [8.024213, 5.590352, 12.39871], [6.566053, 8.030089, 11.785881], [8.024213, 1.66382, 10.964511], [6.566053, 4.103557, 10.351683], [8.024213, 6.605452, 9.724587], [6.566053, 9.026958, 8.893605], [8.024213, 2.624991, 8.173255], [6.566053, 5.096399, 7.675355], [8.024213, 7.466679, 7.002071], [6.566053, 3.125535, 5.756962]]}}, {"cell": "Σ9(221) tilt boundary with one Sr", "site": "in place of one Au, 0.9 Å from site 3, with like sites only 2.92 Å apart, 15 neighbours at 3.11–3.61 Å and the next at 4.07", "energy_from_the_grain_eV": -1.184, "k_mesh": [4, 4, 2], "energy_eV": -1254087.659970908, "stress_GPa": [[0.5372, -0.0, -0.0], [-0.0, -0.3404, 0.026], [-0.0, 0.026, -1.2832]], "total_site_moment_bohr_magnetons": 0.0, "start_made_by": "relaxation in the learned potential PET-OMat", "start_angstrom": {"symbols": ["Au", "Au", "Au", "Au", "Au", "Au", "Au", "Au", "Au", "Au", "Au", "Au", "Au", "Au", "Au", "Au", "Au", "Au", "Au", "Au", "Au", "Au", "Au", "Au", "Au", "Au", "Au", "Au", "Au", "Au", "Au", "Au", "Au", "Au", "Au", "Au", "Au", "Au", "Au", "Au", "Au", "Au", "Au", "Au", "Au", "Au", "Au", "Au", "Au", "Au", "Au", "Au", "Au", "Au", "Au", "Au", "Au", "Au", "Au", "Au", "Au", "Au", "Au", "Au", "Au", "Au", "Au", "Au", "Au", "Au", "Au", "Au", "Au", "Au", "Au", "Au", "Au", "Au", "Au", "Sr", "Au", "Au", "Au", "Au", "Au", "Au", "Au", "Au", "Au", "Au", "Au", "Au", "Au", "Au", "Au", "Au"], "cell": [[8.748961, 0.0, 0.0], [0.0, 8.748961, 0.0], [0.0, 0.874896, 22.723757]], "positions": [[0.736571, 8.957239, 17.633594], [2.196607, 2.664897, 18.185688], [0.734128, 5.01367, 18.881083], [2.193734, 7.474551, 19.678434], [0.737747, 1.19693, 20.336164], [2.190194, 3.614363, 20.958344], [0.726638, 6.023564, 21.687606], [2.201147, 8.471413, 22.36882], [0.713911, 1.290639, 0.343477], [2.191841, 3.709278, 0.978927], [0.736312, 6.148545, 1.65685], [2.228646, 8.624479, 2.33866], [0.706589, 2.197097, 3.152568], [2.198639, 4.652273, 3.6871], [0.983819, 7.179345, 4.296341], [2.253935, 0.813879, 5.163881], [2.191618, 6.571567, 17.002342], [0.739569, 2.233546, 15.786232], [2.194354, 4.60628, 15.09524], [0.74132, 7.076885, 14.602738], [2.199451, 0.686818, 13.878028], [0.743266, 3.078463, 13.103531], [2.219414, 5.627384, 12.435299], [0.738666, 8.053839, 11.831516], [2.232283, 1.702999, 10.937336], [0.744482, 4.104824, 10.527086], [2.210305, 6.662435, 9.772051], [0.690818, 9.016704, 9.006002], [2.198074, 2.470645, 8.034384], [0.855569, 5.011709, 7.955182], [1.854462, 7.507082, 7.002678], [0.732674, 3.366271, 5.739934], [3.650677, 8.961342, 17.597732], [5.104747, 2.664897, 18.185688], [3.650677, 5.014624, 18.872508], [5.10762, 7.474551, 19.678434], [3.650677, 1.187523, 20.307914], [5.11116, 3.614363, 20.958344], [3.650677, 6.032285, 21.686925], [5.100207, 8.471413, 22.36882], [3.650677, 1.307041, 0.284529], [5.109513, 3.709278, 0.978927], [3.650677, 6.195681, 1.770621], [5.072708, 8.624479, 2.33866], [3.650677, 2.24876, 3.035797], [5.102715, 4.652273, 3.6871], [3.650677, 6.654981, 5.063265], [5.047419, 0.813879, 5.163881], [5.109736, 6.571567, 17.002342], [3.650677, 2.250586, 15.748144], [5.107, 4.60628, 15.09524], [3.650677, 7.091905, 14.599191], [5.101903, 0.686818, 13.878028], [3.650677, 3.129831, 13.007778], [5.08194, 5.627384, 12.435299], [3.650677, 8.093011, 11.798233], [5.069071, 1.702999, 10.937336], [3.650677, 4.124314, 10.256158], [5.091049, 6.662435, 9.772051], [3.650677, 8.942174, 8.754911], [5.10328, 2.470645, 8.034384], [3.650677, 5.220719, 7.64053], [5.446892, 7.507082, 7.002678], [3.650677, 3.267855, 5.71942], [6.564782, 8.957239, 17.633594], [8.025157, 2.658613, 18.20308], [6.567226, 5.01367, 18.881083], [8.025157, 7.475318, 19.682119], [6.563607, 1.19693, 20.336164], [8.025157, 3.616645, 20.972261], [6.574716, 6.023564, 21.687606], [8.025157, 8.491836, 22.374348], [6.587443, 1.290639, 0.343477], [8.025157, 3.676627, 1.029777], [6.565042, 6.148545, 1.65685], [8.025157, 8.571788, 2.484655], [6.594764, 2.197097, 3.152568], [8.025157, 4.720534, 3.677795], [6.317535, 7.179345, 4.296341], [8.025157, 0.554826, 6.019074], [8.025157, 6.580867, 17.005279], [6.561785, 2.233546, 15.786232], [8.025157, 4.595487, 15.135697], [6.560034, 7.076885, 14.602738], [8.025157, 0.66086, 13.92332], [6.558088, 3.078463, 13.103531], [8.025157, 5.629342, 12.489199], [6.562688, 8.053839, 11.831516], [8.025157, 1.672106, 11.068381], [6.556871, 4.104824, 10.527086], [8.025157, 6.617273, 9.746401], [6.610536, 9.016704, 9.006002], [8.025157, 2.68129, 8.304539], [6.445785, 5.011709, 7.955182], [8.025157, 6.136498, 6.113816], [6.56868, 3.366271, 5.739934]]}, "relaxed_by_dft_angstrom": {"symbols": ["Au", "Au", "Au", "Au", "Au", "Au", "Au", "Au", "Au", "Au", "Au", "Au", "Au", "Au", "Au", "Au", "Au", "Au", "Au", "Au", "Au", "Au", "Au", "Au", "Au", "Au", "Au", "Au", "Au", "Au", "Au", "Au", "Au", "Au", "Au", "Au", "Au", "Au", "Au", "Au", "Au", "Au", "Au", "Au", "Au", "Au", "Au", "Au", "Au", "Au", "Au", "Au", "Au", "Au", "Au", "Au", "Au", "Au", "Au", "Au", "Au", "Au", "Au", "Au", "Au", "Au", "Au", "Au", "Au", "Au", "Au", "Au", "Au", "Au", "Au", "Au", "Au", "Au", "Au", "Sr", "Au", "Au", "Au", "Au", "Au", "Au", "Au", "Au", "Au", "Au", "Au", "Au", "Au", "Au", "Au", "Au"], "cell": [[8.748961, 0.0, 0.0], [0.0, 8.748961, 0.0], [0.0, 0.874896, 22.723757]], "positions": [[0.73609, 8.958832, 17.632676], [2.195893, 2.667988, 18.183307], [0.733806, 5.014279, 18.873211], [2.193524, 7.474842, 19.683344], [0.738025, 1.18998, 20.338503], [2.188804, 3.615685, 20.943621], [0.727316, 6.020863, 21.688417], [2.200122, 8.465992, 22.370931], [0.712141, 1.300423, 0.331466], [2.191124, 3.71669, 0.973621], [0.733014, 6.143425, 1.668641], [2.224027, 8.624169, 2.313741], [0.70392, 2.208299, 3.138968], [2.196204, 4.639808, 3.703584], [0.987526, 7.17328, 4.291305], [2.251308, 0.797034, 5.123019], [2.193626, 6.582268, 17.006152], [0.73885, 2.235432, 15.785565], [2.191441, 4.611796, 15.10208], [0.740354, 7.081136, 14.605649], [2.197327, 0.688858, 13.879702], [0.745722, 3.083198, 13.101381], [2.216074, 5.627027, 12.441743], [0.735499, 8.052885, 11.832534], [2.223464, 1.698505, 10.958056], [0.747242, 4.116118, 10.524652], [2.206403, 6.654852, 9.775894], [0.687414, 9.017191, 8.999739], [2.206615, 2.477123, 8.06708], [0.869737, 5.016619, 7.943691], [1.896541, 7.530192, 7.007282], [0.738657, 3.331069, 5.753776], [3.650677, 8.96892, 17.605533], [5.105461, 2.667988, 18.183307], [3.650677, 5.018796, 18.871617], [5.10783, 7.474842, 19.683344], [3.650677, 1.190052, 20.316951], [5.11255, 3.615685, 20.943621], [3.650677, 6.03208, 21.693533], [5.101231, 8.465992, 22.370931], [3.650677, 1.32042, 0.276599], [5.11023, 3.71669, 0.973621], [3.650677, 6.190112, 1.782713], [5.077326, 8.624169, 2.313741], [3.650677, 2.249669, 3.019812], [5.10515, 4.639808, 3.703584], [3.650677, 6.65271, 5.040479], [5.050046, 0.797034, 5.123019], [5.107728, 6.582268, 17.006152], [3.650677, 2.253815, 15.749312], [5.109912, 4.611796, 15.10208], [3.650677, 7.09834, 14.605039], [5.104027, 0.688858, 13.879702], [3.650677, 3.134102, 13.016926], [5.085279, 5.627027, 12.441743], [3.650677, 8.080865, 11.808577], [5.077889, 1.698505, 10.958056], [3.650677, 4.115005, 10.26717], [5.094951, 6.654852, 9.775894], [3.650677, 8.943745, 8.831122], [5.094738, 2.477123, 8.06708], [3.650677, 5.208452, 7.641765], [5.404812, 7.530192, 7.007282], [3.650677, 3.234726, 5.724208], [6.565264, 8.958832, 17.632676], [8.025157, 2.654824, 18.20067], [6.567547, 5.014279, 18.873211], [8.025157, 7.470151, 19.680455], [6.563329, 1.18998, 20.338503], [8.025157, 3.615143, 20.958121], [6.574037, 6.020863, 21.688417], [8.025157, 8.483754, 22.373762], [6.589213, 1.300423, 0.331466], [8.025157, 3.686641, 1.024711], [6.56834, 6.143425, 1.668641], [8.025157, 8.574319, 2.469477], [6.597434, 2.208299, 3.138968], [8.025157, 4.711307, 3.706106], [6.313827, 7.17328, 4.291305], [8.025157, 0.540653, 6.009399], [8.025157, 6.578666, 17.003764], [6.562504, 2.235432, 15.785565], [8.025157, 4.597103, 15.122644], [6.561, 7.081136, 14.605649], [8.025157, 0.667618, 13.915111], [6.555632, 3.083198, 13.101381], [8.025157, 5.637061, 12.479748], [6.565855, 8.052885, 11.832534], [8.025157, 1.683138, 11.060774], [6.554111, 4.116118, 10.524652], [8.025157, 6.618206, 9.7275], [6.61394, 9.017191, 8.999739], [8.025157, 2.693341, 8.304723], [6.431617, 5.016619, 7.943691], [8.025157, 6.146318, 6.112643], [6.562696, 3.331069, 5.753776]]}}, {"cell": "Σ9(221) tilt boundary with one Sr", "site": "in place of one Au, 0.8 Å from site 10, with like sites only 2.92 Å apart, 16 neighbours at 3.07–3.91 Å and the next at 4.65", "energy_from_the_grain_eV": -0.817, "k_mesh": [4, 4, 2], "energy_eV": -1254087.2896290561, "stress_GPa": [[0.4334, -0.0, -0.0], [-0.0, -0.5979, 0.2582], [-0.0, 0.2582, -1.3137]], "total_site_moment_bohr_magnetons": 0.0, "start_made_by": "relaxation in the learned potential PET-OMat", "start_angstrom": {"symbols": ["Au", "Au", "Au", "Au", "Au", "Au", "Au", "Au", "Au", "Au", "Au", "Au", "Au", "Au", "Au", "Au", "Au", "Au", "Au", "Au", "Au", "Au", "Au", "Au", "Au", "Au", "Au", "Au", "Au", "Au", "Au", "Au", "Au", "Au", "Au", "Au", "Au", "Au", "Au", "Au", "Au", "Au", "Au", "Au", "Au", "Au", "Au", "Au", "Au", "Au", "Au", "Au", "Au", "Au", "Au", "Au", "Au", "Au", "Au", "Au", "Au", "Au", "Au", "Au", "Au", "Au", "Au", "Au", "Au", "Au", "Au", "Au", "Au", "Au", "Au", "Au", "Au", "Au", "Au", "Au", "Au", "Au", "Au", "Au", "Au", "Au", "Sr", "Au", "Au", "Au", "Au", "Au", "Au", "Au", "Au", "Au"], "cell": [[8.748961, 0.0, 0.0], [0.0, 8.748961, 0.0], [0.0, 0.874896, 22.723757]], "positions": [[0.75153, 8.862725, 17.751854], [2.198136, 2.570219, 18.141704], [0.720638, 4.892596, 18.924335], [2.20927, 7.381063, 19.727922], [0.73216, 1.112993, 20.376086], [2.187359, 3.502156, 20.987617], [0.739908, 5.938658, 21.736961], [2.195355, 8.39219, 22.415625], [0.732245, 1.22477, 0.353406], [2.192951, 3.657949, 1.035076], [0.736963, 6.087407, 1.770524], [2.193737, 8.518877, 2.399962], [0.734293, 2.240261, 3.055889], [2.191487, 4.706345, 3.845781], [0.734125, 7.065167, 4.533462], [2.189908, 0.769925, 5.110498], [2.252526, 6.35943, 17.096209], [0.842907, 1.929383, 15.67282], [1.970437, 4.646597, 14.991389], [0.904276, 7.71676, 15.159628], [2.28056, 0.726285, 13.601809], [0.72306, 3.085544, 13.022405], [2.225014, 5.716992, 12.372374], [0.766922, 8.132304, 11.598344], [2.213744, 1.809911, 10.847451], [0.700755, 4.254465, 10.447492], [2.18271, 6.634437, 9.644264], [0.725819, 9.090295, 8.789573], [2.191389, 2.666369, 8.113431], [0.727061, 5.112391, 7.679045], [2.181401, 7.471828, 6.947819], [0.726629, 3.170635, 5.733946], [3.650676, 8.884252, 17.555726], [5.103217, 2.570219, 18.141704], [3.650676, 4.868416, 18.979112], [5.092083, 7.381063, 19.727922], [3.650676, 1.094096, 20.316547], [5.113994, 3.502156, 20.987617], [3.650676, 5.940624, 21.743583], [5.105997, 8.39219, 22.415625], [3.650676, 1.213765, 0.332654], [5.108402, 3.657949, 1.035076], [3.650676, 6.087284, 1.76898], [5.107616, 8.518877, 2.399962], [3.650676, 2.232969, 3.039708], [5.109865, 4.706345, 3.845781], [3.650676, 7.061463, 4.537977], [5.111444, 0.769925, 5.110498], [5.048827, 6.35943, 17.096209], [3.650676, 2.280936, 15.68989], [5.330916, 4.646597, 14.991389], [3.650676, 6.974815, 14.579991], [5.020792, 0.726285, 13.601809], [3.650676, 3.253509, 13.011153], [5.076339, 5.716992, 12.372374], [3.650676, 8.102155, 11.588066], [5.087608, 1.809911, 10.847451], [3.650676, 4.196251, 10.279667], [5.118642, 6.634437, 9.644264], [3.650676, 9.071311, 8.780188], [5.109964, 2.666369, 8.113431], [3.650676, 5.124555, 7.603899], [5.119952, 7.471828, 6.947819], [3.650676, 3.153767, 5.709366], [6.549822, 8.862725, 17.751854], [8.025157, 2.53937, 18.155229], [6.580715, 4.892596, 18.924335], [8.025157, 7.37426, 19.762878], [6.569193, 1.112993, 20.376086], [8.025157, 3.523495, 20.991015], [6.561445, 5.938658, 21.736961], [8.025157, 8.389624, 22.439176], [6.569108, 1.22477, 0.353406], [8.025157, 3.665656, 1.042044], [6.56439, 6.087407, 1.770524], [8.025157, 8.523087, 2.411949], [6.56706, 2.240261, 3.055889], [8.025157, 4.709422, 3.848223], [6.567227, 7.065167, 4.533462], [8.025157, 0.771248, 5.121093], [8.025157, 6.496619, 17.058241], [6.458446, 1.929383, 15.67282], [8.025157, 4.167872, 15.779572], [6.397077, 7.71676, 15.159628], [8.025157, 0.636081, 13.644768], [6.578293, 3.085544, 13.022405], [8.025157, 5.875112, 13.198514], [6.53443, 8.132304, 11.598344], [8.025157, 1.775878, 10.894765], [6.600598, 4.254465, 10.447492], [8.025157, 6.642481, 9.725523], [6.575534, 9.090295, 8.789573], [8.025157, 2.695668, 8.174162], [6.574292, 5.112391, 7.679045], [8.025157, 7.461781, 6.954573], [6.574724, 3.170635, 5.733946]]}, "relaxed_by_dft_angstrom": {"symbols": ["Au", "Au", "Au", "Au", "Au", "Au", "Au", "Au", "Au", "Au", "Au", "Au", "Au", "Au", "Au", "Au", "Au", "Au", "Au", "Au", "Au", "Au", "Au", "Au", "Au", "Au", "Au", "Au", "Au", "Au", "Au", "Au", "Au", "Au", "Au", "Au", "Au", "Au", "Au", "Au", "Au", "Au", "Au", "Au", "Au", "Au", "Au", "Au", "Au", "Au", "Au", "Au", "Au", "Au", "Au", "Au", "Au", "Au", "Au", "Au", "Au", "Au", "Au", "Au", "Au", "Au", "Au", "Au", "Au", "Au", "Au", "Au", "Au", "Au", "Au", "Au", "Au", "Au", "Au", "Au", "Au", "Au", "Au", "Au", "Au", "Au", "Sr", "Au", "Au", "Au", "Au", "Au", "Au", "Au", "Au", "Au"], "cell": [[8.748961, 0.0, 0.0], [0.0, 8.748961, 0.0], [0.0, 0.874896, 22.723757]], "positions": [[0.758556, 8.879327, 17.755948], [2.199326, 2.575331, 18.151749], [0.720228, 4.908316, 18.929228], [2.208712, 7.379285, 19.718063], [0.734674, 1.114662, 20.389544], [2.185747, 3.51018, 20.996428], [0.740106, 5.945973, 21.740119], [2.195642, 8.387684, 22.414446], [0.732486, 1.226405, 0.360319], [2.193525, 3.660707, 1.035986], [0.737798, 6.08508, 1.777798], [2.194678, 8.512543, 2.398439], [0.735234, 2.236107, 3.059179], [2.191279, 4.698331, 3.849697], [0.733616, 7.055307, 4.53789], [2.188345, 0.759403, 5.110143], [2.255779, 6.34912, 17.075408], [0.8399, 1.952646, 15.675381], [1.956027, 4.645216, 14.958505], [0.919795, 7.705196, 15.143978], [2.281849, 0.732623, 13.606929], [0.716703, 3.077476, 13.009255], [2.222375, 5.716094, 12.35068], [0.768556, 8.129021, 11.613454], [2.213943, 1.810645, 10.835791], [0.699665, 4.252199, 10.445882], [2.180431, 6.639898, 9.642755], [0.722982, 9.094124, 8.788033], [2.195706, 2.66401, 8.104665], [0.726356, 5.108642, 7.682853], [2.178174, 7.471643, 6.952211], [0.724362, 3.162129, 5.735172], [3.650676, 8.877707, 17.582241], [5.102027, 2.575331, 18.151749], [3.650676, 4.865852, 18.975172], [5.09264, 7.379285, 19.718063], [3.650676, 1.100191, 20.334288], [5.115605, 3.51018, 20.996428], [3.650676, 5.9437, 21.74159], [5.105711, 8.387684, 22.414446], [3.650676, 1.216208, 0.3398], [5.107827, 3.660707, 1.035986], [3.650676, 6.084325, 1.776484], [5.106674, 8.512543, 2.398439], [3.650676, 2.225146, 3.042321], [5.110074, 4.698331, 3.849697], [3.650676, 7.049722, 4.547613], [5.113007, 0.759403, 5.110143], [5.045574, 6.34912, 17.075408], [3.650676, 2.276234, 15.701522], [5.345326, 4.645216, 14.958505], [3.650676, 6.966117, 14.558323], [5.019504, 0.732623, 13.606929], [3.650676, 3.246451, 13.006033], [5.078978, 5.716094, 12.35068], [3.650676, 8.101538, 11.596011], [5.087409, 1.810645, 10.835791], [3.650676, 4.19742, 10.27129], [5.120922, 6.639898, 9.642755], [3.650676, 9.06938, 8.782556], [5.105647, 2.66401, 8.104665], [3.650676, 5.12379, 7.597959], [5.123179, 7.471643, 6.952211], [3.650676, 3.14235, 5.706541], [6.542796, 8.879327, 17.755948], [8.025157, 2.546323, 18.178587], [6.581125, 4.908316, 18.929228], [8.025157, 7.383908, 19.758877], [6.566679, 1.114662, 20.389544], [8.025157, 3.531081, 20.996351], [6.561247, 5.945973, 21.740119], [8.025157, 8.386803, 22.440909], [6.568866, 1.226405, 0.360319], [8.025157, 3.665601, 1.041169], [6.563554, 6.08508, 1.777798], [8.025157, 8.519968, 2.410045], [6.566119, 2.236107, 3.059179], [8.025157, 4.702429, 3.8478], [6.567737, 7.055307, 4.53789], [8.025157, 0.762128, 5.117923], [8.025157, 6.529171, 17.051909], [6.461453, 1.952646, 15.675381], [8.025157, 4.186945, 15.797045], [6.381558, 7.705196, 15.143978], [8.025157, 0.635249, 13.659075], [6.58465, 3.077476, 13.009255], [8.025157, 5.877419, 13.194167], [6.532797, 8.129021, 11.613454], [8.025157, 1.768332, 10.883612], [6.601688, 4.252199, 10.445882], [8.025157, 6.648376, 9.732742], [6.578371, 9.094124, 8.788033], [8.025157, 2.700056, 8.169763], [6.574997, 5.108642, 7.682853], [8.025157, 7.461112, 6.956057], [6.576991, 3.162129, 5.735172]]}}, {"cell": "Σ9(221) tilt boundary with one Sr", "site": "in place of one Au, 0.5 Å from site 4, with like sites only 2.92 Å apart, 13 neighbours at 2.97–3.52 Å and the next at 4.22", "energy_from_the_grain_eV": -0.561, "k_mesh": [4, 4, 2], "energy_eV": -1254087.0552688297, "stress_GPa": [[0.6911, -0.0, -0.0], [-0.0, -0.2083, 0.2997], [-0.0, 0.2997, -1.0985]], "total_site_moment_bohr_magnetons": 0.0, "start_made_by": "relaxation in the learned potential PET-OMat", "start_angstrom": {"symbols": ["Au", "Au", "Au", "Au", "Au", "Au", "Au", "Au", "Au", "Au", "Au", "Au", "Au", "Au", "Au", "Au", "Au", "Au", "Au", "Au", "Au", "Au", "Au", "Au", "Au", "Au", "Au", "Au", "Sr", "Au", "Au", "Au", "Au", "Au", "Au", "Au", "Au", "Au", "Au", "Au", "Au", "Au", "Au", "Au", "Au", "Au", "Au", "Au", "Au", "Au", "Au", "Au", "Au", "Au", "Au", "Au", "Au", "Au", "Au", "Au", "Au", "Au", "Au", "Au", "Au", "Au", "Au", "Au", "Au", "Au", "Au", "Au", "Au", "Au", "Au", "Au", "Au", "Au", "Au", "Au", "Au", "Au", "Au", "Au", "Au", "Au", "Au", "Au", "Au", "Au", "Au", "Au", "Au", "Au", "Au", "Au"], "cell": [[8.748961, 0.0, 0.0], [0.0, 8.748961, 0.0], [0.0, 0.874896, 22.723757]], "positions": [[0.734542, 8.93794, 17.646103], [2.192516, 2.654845, 18.179871], [0.734054, 5.004682, 18.891082], [2.192516, 7.471048, 19.6916], [0.73537, 1.211854, 20.334457], [2.192516, 3.636684, 20.969046], [0.732297, 6.060633, 21.70898], [2.192516, 8.503815, 22.382007], [0.731826, 1.333973, 0.320783], [2.192516, 3.786485, 1.006906], [0.732804, 6.233194, 1.741027], [2.192516, 8.617282, 2.38094], [0.729526, 2.330273, 2.998659], [2.192516, 4.85402, 3.781434], [0.738501, 7.174545, 4.591688], [2.192516, 0.881986, 5.08533], [2.192516, 6.545957, 17.010561], [0.727553, 2.188535, 15.768508], [2.192516, 4.545102, 15.126347], [0.728339, 7.001261, 14.613147], [2.192516, 0.589277, 13.945716], [0.731327, 3.014082, 13.059267], [2.192516, 5.439762, 12.438726], [0.731386, 7.873287, 11.887915], [2.192516, 1.504867, 11.073188], [0.741564, 3.944429, 10.326922], [2.192516, 6.377377, 9.77143], [0.654732, 8.72022, 9.159859], [2.192516, 2.231666, 7.963816], [0.73675, 5.103164, 7.656309], [2.192516, 7.577026, 7.040987], [0.677785, 3.344954, 5.587243], [3.650491, 8.93794, 17.646103], [5.110625, 2.656526, 18.182655], [3.650979, 5.004682, 18.891082], [5.109351, 7.474598, 19.697783], [3.649663, 1.211854, 20.334457], [5.110087, 3.636705, 20.969195], [3.652735, 6.060633, 21.70898], [5.102319, 8.523826, 22.390861], [3.653206, 1.333973, 0.320783], [5.111878, 3.784805, 1.010081], [3.652228, 6.233194, 1.741027], [5.106649, 8.643881, 2.435319], [3.655507, 2.330273, 2.998659], [5.144424, 4.884595, 3.750348], [3.646532, 7.174545, 4.591688], [5.092143, 0.876788, 5.204217], [5.109904, 6.553033, 17.013512], [3.657479, 2.188535, 15.768508], [5.113271, 4.548721, 15.135203], [3.656693, 7.001261, 14.613147], [5.111948, 0.607861, 13.882215], [3.653706, 3.014082, 13.059267], [5.119602, 5.473618, 12.456577], [3.653647, 7.873287, 11.887915], [5.102931, 1.586662, 10.994458], [3.643469, 3.944429, 10.326922], [5.159856, 6.3886, 9.786579], [3.7303, 8.72022, 9.159859], [5.159263, 2.616347, 8.086708], [3.648283, 5.103164, 7.656309], [5.107841, 7.530002, 7.019663], [3.707248, 3.344954, 5.587243], [6.566997, 8.938262, 17.650106], [8.023368, 2.656526, 18.182655], [6.566997, 5.0087, 18.893259], [8.024643, 7.474598, 19.697783], [6.566997, 1.212707, 20.341396], [8.023906, 3.636705, 20.969195], [6.566997, 6.062432, 21.711067], [8.031674, 8.523826, 22.390861], [6.566997, 1.335443, 0.335368], [8.022115, 3.784805, 1.010081], [6.566997, 6.269874, 1.706541], [8.027345, 8.643881, 2.435319], [6.566997, 2.328637, 3.030954], [7.989569, 4.884595, 3.750348], [6.566997, 7.218325, 4.585028], [8.041851, 0.876788, 5.204217], [8.02409, 6.553033, 17.013512], [6.566997, 2.177895, 15.764175], [8.020723, 4.548721, 15.135203], [6.566997, 7.020678, 14.599291], [8.022045, 0.607861, 13.882215], [6.566997, 3.020492, 13.056008], [8.014392, 5.473618, 12.456577], [6.566997, 7.945146, 11.804573], [8.031063, 1.586662, 10.994458], [6.566997, 3.959334, 10.345186], [7.974138, 6.3886, 9.786579], [6.566997, 9.006622, 8.928424], [7.97473, 2.616347, 8.086708], [6.566997, 5.151057, 7.62147], [8.026152, 7.530002, 7.019663], [6.566997, 3.281709, 5.652245]]}, "relaxed_by_dft_angstrom": {"symbols": ["Au", "Au", "Au", "Au", "Au", "Au", "Au", "Au", "Au", "Au", "Au", "Au", "Au", "Au", "Au", "Au", "Au", "Au", "Au", "Au", "Au", "Au", "Au", "Au", "Au", "Au", "Au", "Au", "Sr", "Au", "Au", "Au", "Au", "Au", "Au", "Au", "Au", "Au", "Au", "Au", "Au", "Au", "Au", "Au", "Au", "Au", "Au", "Au", "Au", "Au", "Au", "Au", "Au", "Au", "Au", "Au", "Au", "Au", "Au", "Au", "Au", "Au", "Au", "Au", "Au", "Au", "Au", "Au", "Au", "Au", "Au", "Au", "Au", "Au", "Au", "Au", "Au", "Au", "Au", "Au", "Au", "Au", "Au", "Au", "Au", "Au", "Au", "Au", "Au", "Au", "Au", "Au", "Au", "Au", "Au", "Au"], "cell": [[8.748961, 0.0, 0.0], [0.0, 8.748961, 0.0], [0.0, 0.874896, 22.723757]], "positions": [[0.734061, 8.946514, 17.647087], [2.192516, 2.670596, 18.167225], [0.73394, 5.014041, 18.893971], [2.192516, 7.476492, 19.689327], [0.735785, 1.218941, 20.331145], [2.192516, 3.63829, 20.964699], [0.732283, 6.057605, 21.710543], [2.192516, 8.499628, 22.370538], [0.732067, 1.334847, 0.318973], [2.192516, 3.782152, 1.012914], [0.732362, 6.222239, 1.739123], [2.192516, 8.608736, 2.358296], [0.728336, 2.324661, 3.002399], [2.192516, 4.851534, 3.788152], [0.737913, 7.172411, 4.58546], [2.192516, 0.868713, 5.061899], [2.192516, 6.554484, 17.01015], [0.729152, 2.185958, 15.761414], [2.192516, 4.547487, 15.124754], [0.725629, 6.995338, 14.614033], [2.192516, 0.580342, 13.947897], [0.734764, 3.012432, 13.058722], [2.192516, 5.448615, 12.436161], [0.735799, 7.881665, 11.888436], [2.192516, 1.515054, 11.05612], [0.743772, 3.950613, 10.336289], [2.192516, 6.404743, 9.768863], [0.64233, 8.734123, 9.14572], [2.192516, 2.228372, 7.958565], [0.741185, 5.094794, 7.6749], [2.192516, 7.576045, 7.035084], [0.677935, 3.338843, 5.595474], [3.650971, 8.946514, 17.647087], [5.110175, 2.670007, 18.172578], [3.651093, 5.014041, 18.893971], [5.109643, 7.483727, 19.698536], [3.649247, 1.218941, 20.331145], [5.109685, 3.637228, 20.968845], [3.65275, 6.057605, 21.710543], [5.103089, 8.521341, 22.385336], [3.652966, 1.334847, 0.318973], [5.112441, 3.78004, 1.013701], [3.652671, 6.222239, 1.739123], [5.106612, 8.633097, 2.42601], [3.656696, 2.324661, 3.002399], [5.145815, 4.880349, 3.758015], [3.64712, 7.172411, 4.58546], [5.088673, 0.871167, 5.20006], [5.10867, 6.558303, 17.016595], [3.65588, 2.185958, 15.761414], [5.114314, 4.547923, 15.136637], [3.659403, 6.995338, 14.614033], [5.110844, 0.602821, 13.881816], [3.650269, 3.012432, 13.058722], [5.119859, 5.483448, 12.462058], [3.649234, 7.881665, 11.888436], [5.10087, 1.584207, 10.999021], [3.641261, 3.950613, 10.336289], [5.155418, 6.397361, 9.793433], [3.742703, 8.734123, 9.14572], [5.156177, 2.606914, 8.096326], [3.643848, 5.094794, 7.6749], [5.109685, 7.513173, 7.015753], [3.707097, 3.338843, 5.595474], [6.566997, 8.945811, 17.647464], [8.023818, 2.670007, 18.172578], [6.566997, 5.016122, 18.896855], [8.02435, 7.483727, 19.698536], [6.566997, 1.221132, 20.336884], [8.024308, 3.637228, 20.968845], [6.566997, 6.059696, 21.710108], [8.030904, 8.521341, 22.385336], [6.566997, 1.335131, 0.338626], [8.021553, 3.78004, 1.013701], [6.566997, 6.256686, 1.70503], [8.027381, 8.633097, 2.42601], [6.566997, 2.320935, 3.040395], [7.988178, 4.880349, 3.758015], [6.566997, 7.217706, 4.583882], [8.04532, 0.871167, 5.20006], [8.025324, 6.558303, 17.016595], [6.566997, 2.178672, 15.758399], [8.01968, 4.547923, 15.136637], [6.566997, 7.021862, 14.609291], [8.023149, 0.602821, 13.881816], [6.566997, 3.016674, 13.053564], [8.014134, 5.483448, 12.462058], [6.566997, 7.946824, 11.808884], [8.033124, 1.584207, 10.999021], [6.566997, 3.958216, 10.3584], [7.978576, 6.397361, 9.793433], [6.566997, 9.010553, 8.920213], [7.977817, 2.606914, 8.096326], [6.566997, 5.137856, 7.647362], [8.024308, 7.513173, 7.015753], [6.566997, 3.274281, 5.664823]]}}, {"cell": "clean Σ11(113) tilt boundary", "k_mesh": [4, 4, 2], "energy_eV": -1263695.1050534805, "stress_GPa": [[1.6013, 0.0228, -0.0602], [0.0228, 1.009, -0.0839], [-0.0602, -0.0839, 0.1366]], "total_site_moment_bohr_magnetons": 0.0, "start_made_by": "relaxation in the learned potential PET-OMat", "start_angstrom": {"symbols": ["Au", "Au", "Au", "Au", "Au", "Au", "Au", "Au", "Au", "Au", "Au", "Au", "Au", "Au", "Au", "Au", "Au", "Au", "Au", "Au", "Au", "Au", "Au", "Au", "Au", "Au", "Au", "Au", "Au", "Au", "Au", "Au", "Au", "Au", "Au", "Au", "Au", "Au", "Au", "Au", "Au", "Au", "Au", "Au", "Au", "Au", "Au", "Au", "Au", "Au", "Au", "Au", "Au", "Au", "Au", "Au", "Au", "Au", "Au", "Au", "Au", "Au", "Au", "Au", "Au", "Au", "Au", "Au", "Au", "Au", "Au", "Au", "Au", "Au", "Au", "Au", "Au", "Au", "Au", "Au", "Au", "Au", "Au", "Au", "Au", "Au", "Au", "Au", "Au", "Au", "Au", "Au", "Au", "Au", "Au", "Au"], "cell": [[8.748961, 0.0, -0.0], [0.0, 9.672341, 0.0], [-1.45816, 0.322411, 20.203903]], "positions": [[1.474496, 0.889188, 15.903014], [1.472455, 3.501271, 17.052538], [0.012107, 1.27836, 18.371809], [0.009896, 3.880504, 19.562474], [2.925532, 1.340649, 0.649553], [2.923322, 3.942793, 1.840217], [1.462973, 1.719882, 3.159488], [1.460933, 4.331966, 4.309012], [0.013176, 3.117841, 14.535569], [1.46879, 0.89803, 13.159774], [1.469209, 3.515287, 12.022887], [0.009664, 1.307419, 10.686783], [2.925765, 3.913735, 9.525243], [1.46622, 1.705866, 8.18914], [1.466639, 4.323123, 7.052253], [2.922253, 2.103312, 5.676458], [2.932656, 5.725358, 15.903014], [2.930615, 8.337442, 17.052538], [1.470267, 6.114531, 18.371809], [1.468057, 8.716675, 19.562474], [4.383692, 6.17682, 0.649553], [4.381482, 8.778964, 1.840217], [2.921134, 6.556053, 3.159488], [2.919093, 9.168136, 4.309012], [1.471336, 7.954012, 14.535569], [2.92695, 5.734201, 13.159774], [2.927369, 8.351458, 12.022887], [1.467824, 6.143589, 10.686783], [4.383925, 8.749905, 9.525243], [2.92438, 6.542037, 8.18914], [2.924799, 9.159294, 7.052253], [4.380413, 6.939483, 5.676458], [4.390816, 0.889188, 15.903014], [4.388776, 3.501271, 17.052538], [2.928428, 1.27836, 18.371809], [2.926217, 3.880504, 19.562474], [5.841853, 1.340649, 0.649553], [5.839642, 3.942793, 1.840217], [4.379294, 1.719882, 3.159488], [4.377253, 4.331966, 4.309012], [2.929496, 3.117841, 14.535569], [4.38511, 0.89803, 13.159774], [4.385529, 3.515287, 12.022887], [2.925984, 1.307419, 10.686783], [5.842086, 3.913735, 9.525243], [4.382541, 1.705866, 8.18914], [4.382959, 4.323123, 7.052253], [5.838574, 2.103312, 5.676458], [5.848977, 5.725358, 15.903014], [5.846936, 8.337442, 17.052538], [4.386588, 6.114531, 18.371809], [4.384377, 8.716675, 19.562474], [7.300013, 6.17682, 0.649553], [7.297802, 8.778964, 1.840217], [5.837454, 6.556053, 3.159488], [5.835413, 9.168136, 4.309012], [4.387656, 7.954012, 14.535569], [5.84327, 5.734201, 13.159774], [5.843689, 8.351458, 12.022887], [4.384144, 6.143589, 10.686783], [7.300246, 8.749905, 9.525243], [5.840701, 6.542037, 8.18914], [5.84112, 9.159294, 7.052253], [7.296734, 6.939483, 5.676458], [7.307137, 0.889188, 15.903014], [7.305096, 3.501271, 17.052538], [5.844748, 1.27836, 18.371809], [5.842537, 3.880504, 19.562474], [0.009212, 1.340649, 0.649553], [0.007001, 3.942793, 1.840217], [7.295614, 1.719882, 3.159488], [7.293574, 4.331966, 4.309012], [5.845817, 3.117841, 14.535569], [7.301431, 0.89803, 13.159774], [7.30185, 3.515287, 12.022887], [5.842305, 1.307419, 10.686783], [0.009445, 3.913735, 9.525243], [7.298861, 1.705866, 8.18914], [7.29928, 4.323123, 7.052253], [0.005933, 2.103312, 5.676458], [0.016336, 5.725358, 15.903014], [0.014295, 8.337442, 17.052538], [7.302908, 6.114531, 18.371809], [7.300698, 8.716675, 19.562474], [1.467372, 6.17682, 0.649553], [1.465161, 8.778964, 1.840217], [0.004813, 6.556053, 3.159488], [0.002772, 9.168136, 4.309012], [7.303977, 7.954012, 14.535569], [0.010629, 5.734201, 13.159774], [0.011048, 8.351458, 12.022887], [7.300465, 6.143589, 10.686783], [1.467605, 8.749905, 9.525243], [0.00806, 6.542037, 8.18914], [0.008479, 9.159294, 7.052253], [1.464093, 6.939483, 5.676458]]}, "relaxed_by_dft_angstrom": {"symbols": ["Au", "Au", "Au", "Au", "Au", "Au", "Au", "Au", "Au", "Au", "Au", "Au", "Au", "Au", "Au", "Au", "Au", "Au", "Au", "Au", "Au", "Au", "Au", "Au", "Au", "Au", "Au", "Au", "Au", "Au", "Au", "Au", "Au", "Au", "Au", "Au", "Au", "Au", "Au", "Au", "Au", "Au", "Au", "Au", "Au", "Au", "Au", "Au", "Au", "Au", "Au", "Au", "Au", "Au", "Au", "Au", "Au", "Au", "Au", "Au", "Au", "Au", "Au", "Au", "Au", "Au", "Au", "Au", "Au", "Au", "Au", "Au", "Au", "Au", "Au", "Au", "Au", "Au", "Au", "Au", "Au", "Au", "Au", "Au", "Au", "Au", "Au", "Au", "Au", "Au", "Au", "Au", "Au", "Au", "Au", "Au"], "cell": [[8.748961, 0.0, 0.0], [0.0, 9.672341, 0.0], [-1.45816, 0.322411, 20.203903]], "positions": [[1.462733, 0.82337, 15.901835], [1.465332, 3.448402, 17.048125], [0.008065, 1.247848, 18.374719], [0.009498, 3.867455, 19.557189], [2.92593, 1.353698, 0.654838], [2.927363, 3.973306, 1.837307], [1.470097, 1.772751, 3.163901], [1.472696, 4.397784, 4.310191], [0.010022, 3.039723, 14.536268], [1.473554, 0.843399, 13.15572], [1.470501, 3.47619, 12.028495], [0.010741, 1.298794, 10.679949], [2.924688, 3.92236, 9.532078], [1.464928, 1.744964, 8.183531], [1.461875, 4.377754, 7.056307], [2.925407, 2.181431, 5.675758], [2.920893, 5.65954, 15.901835], [2.923492, 8.284573, 17.048125], [1.466226, 6.084018, 18.374719], [1.467659, 8.703626, 19.557189], [4.384091, 6.189869, 0.654838], [4.385524, 8.809476, 1.837307], [2.928257, 6.608922, 3.163901], [2.930856, 9.233954, 4.310191], [1.468182, 7.875893, 14.536268], [2.931714, 5.67957, 13.15572], [2.928662, 8.31236, 12.028495], [1.468901, 6.134964, 10.679949], [4.382848, 8.75853, 9.532078], [2.923088, 6.581134, 8.183531], [2.920035, 9.213925, 7.056307], [4.383567, 7.017601, 5.675758], [4.379053, 0.82337, 15.901835], [4.381652, 3.448402, 17.048125], [2.924386, 1.247848, 18.374719], [2.925819, 3.867455, 19.557189], [5.842251, 1.353698, 0.654838], [5.843684, 3.973306, 1.837307], [4.386417, 1.772751, 3.163901], [4.389017, 4.397784, 4.310191], [2.926343, 3.039723, 14.536268], [4.389874, 0.843399, 13.15572], [4.386822, 3.47619, 12.028495], [2.927061, 1.298794, 10.679949], [5.841008, 3.92236, 9.532078], [4.381248, 1.744964, 8.183531], [4.378195, 4.377754, 7.056307], [5.841727, 2.181431, 5.675758], [5.837213, 5.65954, 15.901835], [5.839812, 8.284573, 17.048125], [4.382546, 6.084018, 18.374719], [4.383979, 8.703626, 19.557189], [7.300411, 6.189869, 0.654838], [7.301844, 8.809476, 1.837307], [5.844578, 6.608922, 3.163901], [5.847177, 9.233954, 4.310191], [4.384503, 7.875893, 14.536268], [5.848035, 5.67957, 13.15572], [5.844982, 8.31236, 12.028495], [4.385221, 6.134964, 10.679949], [7.299168, 8.75853, 9.532078], [5.839408, 6.581134, 8.183531], [5.836355, 9.213925, 7.056307], [7.299887, 7.017601, 5.675758], [7.295373, 0.82337, 15.901835], [7.297973, 3.448402, 17.048125], [5.840706, 1.247848, 18.374719], [5.842139, 3.867455, 19.557189], [0.00961, 1.353698, 0.654838], [0.011043, 3.973306, 1.837307], [7.302738, 1.772751, 3.163901], [7.305337, 4.397784, 4.310191], [5.842663, 3.039723, 14.536268], [7.306195, 0.843399, 13.15572], [7.303142, 3.47619, 12.028495], [5.843382, 1.298794, 10.679949], [0.008368, 3.92236, 9.532078], [7.297568, 1.744964, 8.183531], [7.294516, 4.377754, 7.056307], [0.009086, 2.181431, 5.675758], [0.004572, 5.65954, 15.901835], [0.007172, 8.284573, 17.048125], [7.298866, 6.084018, 18.374719], [7.300299, 8.703626, 19.557189], [1.46777, 6.189869, 0.654838], [1.469203, 8.809476, 1.837307], [0.011937, 6.608922, 3.163901], [0.014536, 9.233954, 4.310191], [7.300823, 7.875893, 14.536268], [0.015394, 5.67957, 13.15572], [0.012341, 8.31236, 12.028495], [7.301542, 6.134964, 10.679949], [1.466528, 8.75853, 9.532078], [0.006767, 6.581134, 8.183531], [0.003715, 9.213925, 7.056307], [1.467247, 7.017601, 5.675758]]}}, {"cell": "Σ11(113) tilt boundary with one Sr", "site": "in place of one Au, 0.1 Å from site 3, with like sites only 2.92 Å apart, 12 neighbours at 2.99–3.15 Å and the next at 3.96", "energy_from_the_grain_eV": -0.471, "k_mesh": [4, 4, 2], "energy_eV": -1254088.4196764727, "stress_GPa": [[0.412, 0.0162, -0.0516], [0.0162, -0.1057, -0.0708], [-0.0516, -0.0708, -1.2048]], "total_site_moment_bohr_magnetons": 0.0, "start_made_by": "relaxation in the learned potential PET-OMat", "start_angstrom": {"symbols": ["Au", "Au", "Au", "Au", "Au", "Au", "Au", "Au", "Au", "Au", "Au", "Au", "Au", "Au", "Au", "Au", "Au", "Au", "Au", "Au", "Au", "Au", "Au", "Au", "Au", "Au", "Au", "Au", "Au", "Au", "Au", "Sr", "Au", "Au", "Au", "Au", "Au", "Au", "Au", "Au", "Au", "Au", "Au", "Au", "Au", "Au", "Au", "Au", "Au", "Au", "Au", "Au", "Au", "Au", "Au", "Au", "Au", "Au", "Au", "Au", "Au", "Au", "Au", "Au", "Au", "Au", "Au", "Au", "Au", "Au", "Au", "Au", "Au", "Au", "Au", "Au", "Au", "Au", "Au", "Au", "Au", "Au", "Au", "Au", "Au", "Au", "Au", "Au", "Au", "Au", "Au", "Au", "Au", "Au", "Au", "Au"], "cell": [[8.748961, 0.0, 0.0], [0.0, 9.672341, 0.0], [-1.45816, 0.322411, 20.203903]], "positions": [[1.460382, 0.78085, 15.901773], [1.464894, 3.398512, 17.048529], [0.00738, 1.231558, 18.371886], [0.006289, 3.85208, 19.547146], [2.918399, 1.336791, 0.642317], [2.920436, 3.969262, 1.804739], [1.463191, 1.897133, 3.163604], [1.505197, 4.547442, 4.316852], [0.00709, 2.999454, 14.547984], [1.472134, 0.817172, 13.161226], [1.469204, 3.451217, 12.049189], [0.012397, 1.32994, 10.682394], [2.920987, 3.910149, 9.573003], [1.455641, 1.860279, 8.197856], [1.501434, 4.514759, 7.054693], [2.912385, 2.172659, 5.685603], [2.915051, 5.61293, 15.913993], [2.921644, 8.246562, 17.049303], [1.467955, 6.051497, 18.36058], [1.468203, 8.692321, 19.54701], [4.385397, 6.150127, 0.584646], [4.387561, 8.761493, 1.827434], [2.899614, 6.628287, 3.019832], [2.884281, 9.280431, 4.296219], [1.466913, 7.845137, 14.55338], [2.935974, 5.639273, 13.188595], [2.929677, 8.282832, 12.051522], [1.448389, 6.130721, 10.771255], [4.385239, 8.709282, 9.550513], [2.900472, 6.593258, 8.327839], [2.868676, 9.254914, 7.084531], [4.385836, 6.889975, 5.672465], [4.376118, 0.780161, 15.903724], [4.378153, 3.402854, 17.04837], [2.924519, 1.211157, 18.368945], [2.927176, 3.822824, 19.54477], [5.850759, 1.337375, 0.641796], [5.852689, 3.968722, 1.807752], [4.389962, 1.668511, 3.098922], [4.386829, 4.219561, 4.249486], [2.925274, 2.992596, 14.546578], [4.389305, 0.800787, 13.164586], [4.388233, 3.428155, 12.052476], [2.921455, 1.272489, 10.70029], [5.853214, 3.911472, 9.574489], [4.383587, 1.645275, 8.25332], [4.384441, 4.214738, 7.127174], [5.858471, 2.173823, 5.682469], [5.82761, 5.618361, 15.905694], [5.837302, 8.257661, 17.04338], [4.382377, 6.051532, 18.353687], [4.385519, 8.692165, 19.544191], [7.326532, 6.200947, 0.567758], [7.321748, 8.857561, 1.815623], [5.877257, 6.630464, 3.017706], [5.903049, 9.279415, 4.295722], [4.38187, 7.836329, 14.548408], [5.849712, 5.639109, 13.183377], [5.845554, 8.283884, 12.049076], [4.389002, 6.088392, 10.751943], [7.319586, 8.786961, 9.566666], [5.870199, 6.592716, 8.324884], [5.887548, 9.25585, 7.08352], [7.362945, 7.177938, 5.680934], [7.293755, 0.788838, 15.904331], [7.29442, 3.409325, 17.050182], [5.840912, 1.231537, 18.370477], [5.846188, 3.851873, 19.548412], [0.009893, 1.395319, 0.663012], [0.012314, 4.051507, 1.840431], [7.317015, 1.897575, 3.163291], [7.269394, 4.548355, 4.318055], [5.83991, 2.995701, 14.548831], [7.305001, 0.816723, 13.162903], [7.308671, 3.449971, 12.049392], [5.852939, 1.273553, 10.699765], [0.012636, 3.987119, 9.537097], [7.310142, 1.860914, 8.196441], [7.268466, 4.515567, 7.055922], [0.010943, 2.377696, 5.680241], [0.007864, 5.619411, 15.927883], [0.005609, 8.260037, 17.049078], [7.294487, 6.065264, 18.33101], [7.3008, 8.724257, 19.535745], [1.440475, 6.200934, 0.568568], [1.452195, 8.856343, 1.816569], [0.013182, 6.704624, 3.128138], [0.019508, 9.390281, 4.303315], [7.298703, 7.846545, 14.550117], [0.017158, 5.643877, 13.214509], [0.013157, 8.305149, 12.0635], [7.331531, 6.131575, 10.768371], [1.449894, 8.78724, 9.568106], [0.012295, 6.661573, 8.225299], [0.003767, 9.360558, 7.081309], [1.406751, 7.178277, 5.68013]]}, "relaxed_by_dft_angstrom": {"symbols": ["Au", "Au", "Au", "Au", "Au", "Au", "Au", "Au", "Au", "Au", "Au", "Au", "Au", "Au", "Au", "Au", "Au", "Au", "Au", "Au", "Au", "Au", "Au", "Au", "Au", "Au", "Au", "Au", "Au", "Au", "Au", "Sr", "Au", "Au", "Au", "Au", "Au", "Au", "Au", "Au", "Au", "Au", "Au", "Au", "Au", "Au", "Au", "Au", "Au", "Au", "Au", "Au", "Au", "Au", "Au", "Au", "Au", "Au", "Au", "Au", "Au", "Au", "Au", "Au", "Au", "Au", "Au", "Au", "Au", "Au", "Au", "Au", "Au", "Au", "Au", "Au", "Au", "Au", "Au", "Au", "Au", "Au", "Au", "Au", "Au", "Au", "Au", "Au", "Au", "Au", "Au", "Au", "Au", "Au", "Au", "Au"], "cell": [[8.748961, 0.0, 0.0], [0.0, 9.672341, 0.0], [-1.45816, 0.322411, 20.203903]], "positions": [[1.463704, 0.78373, 15.905808], [1.466181, 3.404914, 17.051108], [0.006236, 1.231011, 18.374484], [0.005786, 3.862271, 19.544838], [2.921833, 1.35497, 0.64314], [2.923344, 3.983347, 1.805147], [1.460596, 1.88365, 3.154746], [1.508045, 4.519076, 4.315153], [0.010546, 2.999621, 14.549418], [1.472178, 0.822598, 13.16263], [1.469598, 3.459759, 12.049716], [0.012619, 1.326443, 10.68527], [2.922376, 3.922746, 9.572787], [1.456367, 1.845557, 8.199152], [1.498533, 4.484555, 7.054314], [2.916285, 2.164252, 5.684265], [2.918535, 5.616081, 15.912314], [2.922796, 8.252131, 17.050262], [1.467666, 6.065628, 18.358297], [1.469629, 8.705528, 19.555865], [4.385281, 6.170915, 0.59064], [4.38565, 8.781966, 1.841418], [2.901616, 6.627912, 3.031503], [2.88164, 9.273151, 4.300092], [1.469838, 7.849621, 14.548072], [2.935682, 5.654238, 13.184979], [2.932677, 8.30118, 12.041868], [1.450427, 6.134738, 10.767517], [4.385303, 8.731866, 9.536272], [2.902496, 6.587257, 8.319434], [2.875455, 9.248339, 7.08088], [4.38631, 6.876142, 5.676261], [4.379144, 0.781822, 15.907337], [4.379623, 3.405775, 17.050385], [2.923483, 1.222377, 18.370333], [2.924735, 3.845661, 19.540389], [5.847656, 1.352387, 0.639847], [5.849012, 3.981499, 1.804851], [4.388617, 1.6832, 3.104081], [4.38927, 4.230987, 4.253083], [2.927523, 3.001194, 14.544737], [4.389373, 0.814382, 13.167039], [4.388314, 3.446402, 12.054633], [2.922258, 1.289325, 10.702809], [5.848486, 3.922205, 9.573827], [4.383286, 1.662719, 8.250372], [4.383334, 4.23233, 7.1228], [5.856729, 2.163887, 5.684496], [5.827039, 5.614559, 15.904907], [5.83772, 8.254334, 17.046698], [4.380599, 6.064052, 18.354172], [4.380319, 8.703937, 19.55411], [7.321392, 6.203132, 0.574885], [7.318676, 8.85649, 1.819668], [5.871714, 6.627461, 3.032779], [5.895687, 9.272081, 4.30178], [4.384632, 7.845673, 14.545103], [5.85062, 5.652373, 13.181486], [5.843014, 8.301377, 12.041076], [4.386203, 6.109364, 10.752502], [7.319027, 8.785677, 9.564266], [5.866469, 6.586295, 8.3218], [5.889728, 9.248854, 7.082923], [7.364111, 7.139714, 5.682198], [7.296162, 0.782597, 15.905758], [7.295948, 3.406617, 17.048811], [5.841358, 1.230195, 18.372715], [5.842781, 3.860501, 19.544234], [0.00944, 1.394809, 0.655943], [0.01117, 4.046085, 1.834236], [7.313567, 1.883071, 3.157792], [7.27053, 4.519125, 4.315412], [5.842146, 2.999453, 14.547344], [7.306881, 0.821186, 13.162859], [7.307106, 3.457253, 12.048577], [5.84988, 1.288733, 10.6998], [0.01148, 3.982249, 9.540564], [7.313543, 1.846741, 8.20079], [7.266192, 4.485189, 7.054155], [0.012735, 2.330135, 5.675924], [0.010544, 5.617084, 15.924329], [0.008672, 8.258207, 17.049271], [7.294351, 6.0625, 18.32981], [7.298848, 8.715547, 19.54136], [1.445199, 6.203567, 0.574917], [1.45269, 8.856178, 1.818838], [0.011307, 6.67949, 3.126539], [0.015102, 9.358217, 4.3029], [7.300439, 7.845609, 14.548428], [0.016206, 5.643041, 13.210317], [0.013294, 8.305166, 12.058204], [7.325338, 6.134297, 10.766215], [1.452906, 8.78638, 9.56325], [0.010983, 6.634918, 8.227708], [0.007973, 9.326249, 7.079651], [1.408498, 7.138492, 5.680386]]}}, {"cell": "Σ11(113) tilt boundary with one Sr", "site": "in place of one Au, 0.4 Å from site 1, with like sites only 2.75 Å apart, 11 neighbours at 2.88–3.19 Å and the next at 3.73", "energy_from_the_grain_eV": -0.341, "k_mesh": [4, 4, 2], "energy_eV": -1254088.304487243, "stress_GPa": [[0.1968, 0.0038, -0.0548], [0.0038, -0.8598, 0.2112], [-0.0548, 0.2112, -1.0367]], "total_site_moment_bohr_magnetons": 0.0, "start_made_by": "relaxation in the learned potential PET-OMat", "start_angstrom": {"symbols": ["Au", "Au", "Au", "Au", "Au", "Au", "Au", "Au", "Au", "Au", "Au", "Au", "Au", "Au", "Au", "Au", "Au", "Au", "Au", "Au", "Au", "Au", "Au", "Au", "Au", "Au", "Au", "Au", "Au", "Au", "Au", "Au", "Au", "Au", "Au", "Au", "Au", "Au", "Au", "Au", "Au", "Au", "Au", "Au", "Au", "Au", "Au", "Au", "Au", "Au", "Au", "Au", "Au", "Au", "Au", "Au", "Au", "Au", "Au", "Au", "Au", "Au", "Au", "Au", "Au", "Au", "Au", "Au", "Au", "Au", "Au", "Sr", "Au", "Au", "Au", "Au", "Au", "Au", "Au", "Au", "Au", "Au", "Au", "Au", "Au", "Au", "Au", "Au", "Au", "Au", "Au", "Au", "Au", "Au", "Au", "Au"], "cell": [[8.748961, 0.0, 0.0], [0.0, 9.672341, 0.0], [-1.45816, 0.322411, 20.203903]], "positions": [[1.455548, 0.752883, 15.922614], [1.458392, 3.41209, 17.026043], [0.00201, 1.273109, 18.371969], [0.006937, 3.946925, 19.512398], [2.926157, 1.523459, 0.617703], [2.92881, 4.137215, 1.767595], [1.463391, 1.991199, 3.163564], [1.541222, 4.581459, 4.249087], [-0.002545, 2.933532, 14.56578], [1.474876, 0.700779, 13.188409], [1.506512, 3.34843, 12.129718], [0.0204, 1.109786, 10.744534], [2.928909, 3.870264, 9.505837], [1.496219, 1.709021, 8.254675], [1.407631, 4.338649, 7.012696], [2.93105, 2.272709, 5.689699], [2.91438, 5.59914, 15.896407], [2.921739, 8.244638, 17.034145], [1.462054, 6.108631, 18.343949], [1.466947, 8.779373, 19.516809], [4.377056, 6.317477, 0.605709], [4.365392, 9.029277, 1.769662], [2.930564, 6.848291, 3.090081], [2.93779, 9.420633, 4.290818], [1.463996, 7.776744, 14.532501], [2.935173, 5.596776, 13.15228], [2.929828, 8.200097, 12.016064], [1.479592, 6.045778, 10.653946], [4.363052, 8.64391, 9.530167], [2.929077, 6.498219, 8.113304], [2.920852, 9.194888, 7.0351], [4.406997, 7.065385, 5.622953], [4.374504, 0.75831, 15.924292], [4.382949, 3.419121, 17.056348], [2.924729, 1.274328, 18.370995], [2.926915, 3.947311, 19.510315], [5.84422, 1.498339, 0.638135], [5.853305, 4.141563, 1.84187], [4.404319, 1.990548, 3.162932], [4.32423, 4.58082, 4.249057], [2.930894, 2.946912, 14.578737], [4.39206, 0.700363, 13.188321], [4.360056, 3.348009, 12.126035], [2.928719, 1.212493, 10.728235], [5.745752, 3.757139, 9.731692], [4.354638, 1.707219, 8.255233], [4.444868, 4.336311, 7.012493], [5.83789, 2.149211, 5.782663], [5.828156, 5.594189, 15.889652], [5.835243, 8.245488, 17.037047], [4.387141, 6.111953, 18.358085], [4.384453, 8.771295, 19.532369], [7.300174, 6.294446, 0.638012], [7.304255, 8.964627, 1.780385], [5.81381, 6.854611, 3.077925], [5.800087, 9.451987, 4.255997], [4.382253, 7.776856, 14.534358], [5.852126, 5.560224, 13.141667], [5.849017, 8.158739, 12.021978], [4.384483, 6.044417, 10.653603], [7.301902, 8.564488, 9.518576], [5.873239, 6.498753, 8.078273], [5.728478, 9.208149, 7.094786], [7.303153, 7.512426, 5.587643], [7.286024, 0.756557, 15.928351], [7.290312, 3.422626, 17.059571], [5.838684, 1.273445, 18.383872], [5.840346, 3.94134, 19.55647], [0.008949, 1.497803, 0.639528], [0.002641, 4.140663, 1.842608], [7.307064, 1.940162, 3.153193], [7.307464, 4.667094, 4.65171], [5.846984, 2.93826, 14.575598], [7.307145, 0.684063, 13.196071], [7.302922, 3.315999, 12.102325], [5.837669, 1.108757, 10.743356], [0.113179, 3.757608, 9.73756], [7.300841, 1.510817, 8.320757], [7.303617, 4.128609, 7.509163], [0.021754, 2.15301, 5.780602], [-0.002848, 5.593181, 15.886216], [-0.000315, 8.241703, 17.032314], [7.289823, 6.110786, 18.356919], [7.298564, 8.769735, 19.531832], [1.472965, 6.317109, 0.606105], [1.494141, 9.028709, 1.770406], [0.046525, 6.854392, 3.07888], [0.075424, 9.452963, 4.255916], [7.296635, 7.759606, 14.535402], [0.016933, 5.558839, 13.139355], [0.01063, 8.158526, 12.021441], [7.304953, 5.970078, 10.637167], [1.491271, 8.645534, 9.529384], [-0.013791, 6.500456, 8.082639], [0.113832, 9.21014, 7.09357], [1.447903, 7.065649, 5.623849]]}, "relaxed_by_dft_angstrom": {"symbols": ["Au", "Au", "Au", "Au", "Au", "Au", "Au", "Au", "Au", "Au", "Au", "Au", "Au", "Au", "Au", "Au", "Au", "Au", "Au", "Au", "Au", "Au", "Au", "Au", "Au", "Au", "Au", "Au", "Au", "Au", "Au", "Au", "Au", "Au", "Au", "Au", "Au", "Au", "Au", "Au", "Au", "Au", "Au", "Au", "Au", "Au", "Au", "Au", "Au", "Au", "Au", "Au", "Au", "Au", "Au", "Au", "Au", "Au", "Au", "Au", "Au", "Au", "Au", "Au", "Au", "Au", "Au", "Au", "Au", "Au", "Au", "Sr", "Au", "Au", "Au", "Au", "Au", "Au", "Au", "Au", "Au", "Au", "Au", "Au", "Au", "Au", "Au", "Au", "Au", "Au", "Au", "Au", "Au", "Au", "Au", "Au"], "cell": [[8.748961, 0.0, 0.0], [0.0, 9.672341, 0.0], [-1.45816, 0.322411, 20.203903]], "positions": [[1.461121, 0.777388, 15.934907], [1.460594, 3.43625, 17.026539], [0.005486, 1.291096, 18.383116], [0.005863, 3.950598, 19.514795], [2.926028, 1.5181, 0.630196], [2.928239, 4.115953, 1.779265], [1.461286, 1.967825, 3.168967], [1.536218, 4.555555, 4.264051], [-0.000437, 2.951688, 14.560764], [1.474213, 0.707121, 13.198646], [1.497885, 3.347348, 12.112809], [0.021562, 1.134587, 10.748379], [2.928577, 3.875104, 9.521024], [1.497164, 1.708012, 8.252163], [1.408141, 4.325338, 7.019123], [2.929181, 2.235001, 5.694549], [2.920666, 5.61691, 15.887672], [2.92352, 8.262236, 17.03427], [1.464577, 6.116284, 18.341448], [1.464756, 8.771107, 19.516307], [4.380677, 6.297749, 0.606934], [4.364241, 9.002519, 1.762916], [2.928576, 6.810402, 3.090474], [2.931913, 9.383109, 4.279851], [1.467673, 7.787296, 14.532099], [2.932288, 5.595432, 13.143352], [2.930072, 8.20979, 12.018195], [1.475125, 6.062539, 10.653798], [4.368399, 8.659144, 9.525718], [2.92849, 6.496433, 8.121452], [2.925578, 9.187091, 7.031685], [4.404871, 7.04296, 5.632772], [4.377424, 0.784916, 15.93856], [4.384681, 3.444858, 17.055723], [2.922158, 1.291106, 18.382904], [2.926842, 3.949082, 19.51419], [5.846716, 1.488481, 0.642356], [5.852896, 4.118009, 1.850992], [4.398875, 1.966901, 3.166745], [4.325698, 4.553121, 4.264076], [2.928725, 2.953254, 14.576034], [4.391186, 0.706879, 13.199143], [4.361038, 3.348223, 12.111045], [2.929014, 1.207224, 10.729439], [5.755956, 3.775515, 9.710943], [4.357666, 1.708494, 8.251553], [4.44818, 4.327303, 7.02059], [5.834642, 2.118629, 5.767882], [5.833536, 5.614307, 15.881736], [5.837842, 8.266533, 17.03387], [4.388669, 6.122519, 18.352658], [4.383226, 8.768358, 19.528589], [7.299147, 6.274796, 0.638942], [7.303105, 8.937707, 1.774915], [5.809814, 6.824461, 3.078346], [5.787434, 9.413442, 4.253305], [4.384844, 7.790285, 14.533246], [5.850972, 5.568323, 13.13319], [5.850151, 8.18053, 12.020597], [4.383811, 6.062521, 10.65391], [7.302723, 8.609109, 9.524909], [5.872274, 6.514248, 8.097635], [5.741027, 9.202287, 7.090567], [7.302186, 7.474425, 5.588515], [7.29416, 0.785637, 15.940163], [7.291254, 3.446647, 17.056435], [5.83957, 1.289992, 18.386859], [5.840785, 3.945469, 19.558204], [0.006719, 1.489961, 0.644097], [0.004957, 4.119717, 1.850815], [7.304915, 1.9027, 3.157853], [7.304728, 4.63699, 4.639782], [5.845297, 2.950933, 14.567549], [7.30516, 0.701831, 13.203212], [7.301968, 3.331251, 12.085324], [5.836167, 1.134911, 10.748039], [0.101264, 3.774244, 9.711766], [7.301122, 1.534972, 8.311693], [7.302975, 4.145371, 7.480877], [0.023163, 2.117455, 5.768854], [0.000211, 5.615006, 15.883331], [0.003026, 8.260751, 17.030724], [7.287898, 6.122359, 18.351275], [7.298188, 8.7669, 19.526667], [1.471514, 6.29768, 0.605485], [1.490756, 9.003225, 1.764352], [0.048096, 6.823703, 3.076832], [0.076172, 9.411733, 4.254963], [7.297408, 7.783626, 14.532379], [0.014905, 5.56737, 13.136116], [0.009724, 8.179991, 12.023956], [7.30523, 6.002107, 10.639607], [1.489045, 8.659375, 9.526734], [-0.014745, 6.513408, 8.098559], [0.109841, 9.201742, 7.093947], [1.449787, 7.044764, 5.634263]]}}, {"cell": "Σ11(113) tilt boundary with one Sr", "site": "in place of one Au, 0.1 Å from site 2, with like sites only 2.92 Å apart, 12 neighbours at 2.96–3.07 Å and the next at 3.89", "energy_from_the_grain_eV": -0.126, "k_mesh": [4, 4, 2], "energy_eV": -1254088.0740408686, "stress_GPa": [[0.3907, 0.0194, -0.058], [0.0194, -0.2323, 0.0434], [-0.058, 0.0434, -1.2086]], "total_site_moment_bohr_magnetons": 0.0, "start_made_by": "relaxation in the learned potential PET-OMat", "start_angstrom": {"symbols": ["Au", "Sr", "Au", "Au", "Au", "Au", "Au", "Au", "Au", "Au", "Au", "Au", "Au", "Au", "Au", "Au", "Au", "Au", "Au", "Au", "Au", "Au", "Au", "Au", "Au", "Au", "Au", "Au", "Au", "Au", "Au", "Au", "Au", "Au", "Au", "Au", "Au", "Au", "Au", "Au", "Au", "Au", "Au", "Au", "Au", "Au", "Au", "Au", "Au", "Au", "Au", "Au", "Au", "Au", "Au", "Au", "Au", "Au", "Au", "Au", "Au", "Au", "Au", "Au", "Au", "Au", "Au", "Au", "Au", "Au", "Au", "Au", "Au", "Au", "Au", "Au", "Au", "Au", "Au", "Au", "Au", "Au", "Au", "Au", "Au", "Au", "Au", "Au", "Au", "Au", "Au", "Au", "Au", "Au", "Au", "Au"], "cell": [[8.748961, 0.0, 0.0], [0.0, 9.672341, 0.0], [-1.45816, 0.322411, 20.203903]], "positions": [[1.511241, 0.525851, 15.872112], [1.443024, 3.313736, 17.012458], [-0.027845, 1.09279, 18.460922], [-0.027627, 3.821606, 19.647956], [2.935024, 1.356557, 0.663685], [2.933851, 3.982914, 1.878135], [1.48118, 1.793991, 3.179476], [1.486934, 4.431546, 4.333894], [-0.060143, 3.056598, 14.389571], [1.44788, 0.871943, 13.164331], [1.466694, 3.497924, 11.960727], [0.002315, 1.325575, 10.682552], [2.921826, 3.965703, 9.508624], [1.460855, 1.792444, 8.18693], [1.458431, 4.429548, 7.062415], [2.926087, 2.222324, 5.683288], [2.955923, 5.670361, 15.840956], [2.984645, 8.184638, 17.118458], [1.468626, 6.077304, 18.410328], [1.488077, 8.669159, 19.640809], [4.397035, 6.1627, 0.69632], [4.402863, 8.81516, 1.868065], [2.937864, 6.639357, 3.185771], [2.941561, 9.271477, 4.322639], [1.462201, 7.724777, 14.470505], [2.954005, 5.670184, 13.094762], [2.916333, 8.344853, 12.032244], [1.466968, 6.184663, 10.654212], [4.370314, 8.806346, 9.529718], [2.919615, 6.639178, 8.175814], [2.910468, 9.268649, 7.061432], [4.384931, 7.066667, 5.685141], [4.357905, 0.848197, 15.916875], [4.41229, 3.437427, 17.038281], [2.984441, 1.105492, 18.442812], [2.959028, 3.822217, 19.641958], [5.86793, 1.319144, 0.694258], [5.865319, 3.96652, 1.910075], [4.390437, 1.794179, 3.177095], [4.394905, 4.432181, 4.327585], [2.961705, 3.038276, 14.398557], [4.384054, 0.855915, 13.151496], [4.412069, 3.498034, 11.939591], [2.916193, 1.32558, 10.679028], [5.832904, 3.969144, 9.48148], [4.373602, 1.791495, 8.182561], [4.369394, 4.43061, 7.05274], [5.840898, 2.223969, 5.690054], [5.818135, 5.702616, 15.884225], [5.862278, 8.302048, 17.046038], [4.374691, 5.995227, 18.383746], [4.438475, 8.594793, 19.616118], [7.310417, 6.111904, 0.689314], [7.313669, 8.78917, 1.876901], [5.85489, 6.634638, 3.192357], [5.855001, 9.270757, 4.329123], [4.392137, 7.93715, 14.530389], [5.847386, 5.704621, 13.138445], [5.833092, 8.329734, 12.015003], [4.383189, 6.184618, 10.654295], [7.295346, 8.806275, 9.531355], [5.834877, 6.641012, 8.177235], [5.828348, 9.269223, 7.065755], [7.30198, 7.070358, 5.689834], [7.400385, 0.858027, 15.919801], [7.226186, 3.444563, 17.034846], [5.856871, 1.197975, 18.388858], [5.843451, 3.812503, 19.596328], [-0.004085, 1.319313, 0.700079], [0.003035, 3.967446, 1.916481], [7.309769, 1.791187, 3.203134], [7.312804, 4.440039, 4.359818], [5.826612, 3.054504, 14.501876], [7.264565, 0.863404, 13.156463], [7.261894, 3.501247, 11.932256], [5.832516, 1.317552, 10.668088], [0.010793, 3.965238, 9.514613], [7.295059, 1.789445, 8.190326], [7.299423, 4.42964, 7.075951], [0.011793, 2.222212, 5.69208], [-0.066644, 5.676387, 15.835025], [-0.008872, 8.195069, 17.103174], [7.316958, 5.999396, 18.376787], [7.279942, 8.585636, 19.616628], [1.476505, 6.161691, 0.696625], [1.476311, 8.815073, 1.86566], [0.021394, 6.632865, 3.192729], [0.028383, 9.269634, 4.327859], [7.281622, 7.944424, 14.526023], [-0.008711, 5.674729, 13.088326], [-6.2e-05, 8.34827, 12.032778], [7.294906, 6.185532, 10.651941], [1.45948, 8.807015, 9.536149], [0.007294, 6.642026, 8.177959], [-0.002448, 9.269119, 7.06494], [1.471, 7.065413, 5.683622]]}, "relaxed_by_dft_angstrom": {"symbols": ["Au", "Sr", "Au", "Au", "Au", "Au", "Au", "Au", "Au", "Au", "Au", "Au", "Au", "Au", "Au", "Au", "Au", "Au", "Au", "Au", "Au", "Au", "Au", "Au", "Au", "Au", "Au", "Au", "Au", "Au", "Au", "Au", "Au", "Au", "Au", "Au", "Au", "Au", "Au", "Au", "Au", "Au", "Au", "Au", "Au", "Au", "Au", "Au", "Au", "Au", "Au", "Au", "Au", "Au", "Au", "Au", "Au", "Au", "Au", "Au", "Au", "Au", "Au", "Au", "Au", "Au", "Au", "Au", "Au", "Au", "Au", "Au", "Au", "Au", "Au", "Au", "Au", "Au", "Au", "Au", "Au", "Au", "Au", "Au", "Au", "Au", "Au", "Au", "Au", "Au", "Au", "Au", "Au", "Au", "Au", "Au"], "cell": [[8.748961, 0.0, 0.0], [0.0, 9.672341, 0.0], [-1.45816, 0.322411, 20.203903]], "positions": [[1.509032, 0.57686, 15.858739], [1.449642, 3.337916, 17.01732], [-0.032144, 1.112528, 18.456184], [-0.022579, 3.821922, 19.649109], [2.935288, 1.348774, 0.661646], [2.934675, 3.973488, 1.879151], [1.484563, 1.782107, 3.182158], [1.487304, 4.424716, 4.331048], [-0.047055, 3.067405, 14.397557], [1.450628, 0.875677, 13.151727], [1.465768, 3.510978, 11.972584], [0.001057, 1.324507, 10.68127], [2.916571, 3.961935, 9.510974], [1.460675, 1.786714, 8.188452], [1.458495, 4.426785, 7.061394], [2.928182, 2.217399, 5.688015], [2.974494, 5.69056, 15.863507], [2.973042, 8.213278, 17.106645], [1.470041, 6.078858, 18.409111], [1.480474, 8.673306, 19.630873], [4.394355, 6.157505, 0.69177], [4.398766, 8.804048, 1.860824], [2.935966, 6.630804, 3.184272], [2.939241, 9.261372, 4.321414], [1.463281, 7.743735, 14.489525], [2.954168, 5.680854, 13.119116], [2.914632, 8.34189, 12.029957], [1.463668, 6.176802, 10.667663], [4.369537, 8.797142, 9.523842], [2.917049, 6.634674, 8.179719], [2.913505, 9.263046, 7.060525], [4.386858, 7.060628, 5.682535], [4.359512, 0.861241, 15.913255], [4.416288, 3.442845, 17.053563], [2.982571, 1.119857, 18.440091], [2.958044, 3.825532, 19.641973], [5.865099, 1.313092, 0.691602], [5.86363, 3.957145, 1.911339], [4.386635, 1.782777, 3.177991], [4.395989, 4.425653, 4.326293], [2.95936, 3.055096, 14.408339], [4.385452, 0.862893, 13.14737], [4.40747, 3.503536, 11.945491], [2.917069, 1.325518, 10.678073], [5.830769, 3.967546, 9.480936], [4.376262, 1.78736, 8.181232], [4.36636, 4.430806, 7.053033], [5.8441, 2.216021, 5.689086], [5.825534, 5.69767, 15.879937], [5.860155, 8.298892, 17.040182], [4.379837, 6.002012, 18.384502], [4.430153, 8.592758, 19.608093], [7.310514, 6.105422, 0.685931], [7.311449, 8.781339, 1.867383], [5.854525, 6.625119, 3.186242], [5.852902, 9.2641, 4.321827], [4.399181, 7.955879, 14.522763], [5.844552, 5.706815, 13.137461], [5.831606, 8.331232, 12.001756], [4.375136, 6.174575, 10.661488], [7.295432, 8.797178, 9.525975], [5.835421, 6.631705, 8.182433], [5.832449, 9.259529, 7.061635], [7.30265, 7.065342, 5.68826], [7.398871, 0.868025, 15.915094], [7.236507, 3.445528, 17.047916], [5.85313, 1.190902, 18.387807], [5.845406, 3.807643, 19.606871], [-0.000575, 1.312921, 0.699586], [0.005541, 3.957524, 1.918746], [7.308387, 1.78273, 3.196597], [7.311075, 4.435798, 4.358625], [5.830928, 3.060731, 14.507482], [7.267816, 0.866403, 13.149908], [7.262696, 3.503804, 11.93801], [5.83197, 1.316776, 10.665014], [0.009916, 3.960567, 9.515146], [7.294525, 1.784744, 8.18715], [7.300572, 4.428176, 7.0749], [0.011881, 2.216328, 5.690487], [-0.070612, 5.694522, 15.855118], [-0.00228, 8.221028, 17.095807], [7.314522, 6.00033, 18.378232], [7.276936, 8.585264, 19.605898], [1.476634, 6.155733, 0.690886], [1.473938, 8.803663, 1.861834], [0.019102, 6.623176, 3.187848], [0.024182, 9.262177, 4.323012], [7.276368, 7.96086, 14.517494], [-0.014958, 5.681466, 13.111545], [0.000592, 8.342275, 12.030866], [7.296924, 6.173788, 10.659477], [1.459164, 8.799814, 9.536194], [0.008534, 6.635722, 8.182476], [0.002155, 9.262819, 7.063635], [1.471136, 7.059684, 5.682232]]}}, {"cell": "clean Σ5(100) twist boundary", "k_mesh": [4, 4, 2], "energy_eV": -1316346.947718376, "stress_GPa": [[1.8846, -0.038, -0.0541], [-0.038, 1.7833, 0.018], [-0.0541, 0.018, 0.1908]], "total_site_moment_bohr_magnetons": 0.0, "start_made_by": "relaxation in the learned potential PET-OMat", "start_angstrom": {"symbols": ["Au", "Au", "Au", "Au", "Au", "Au", "Au", "Au", "Au", "Au", "Au", "Au", "Au", "Au", "Au", "Au", "Au", "Au", "Au", "Au", "Au", "Au", "Au", "Au", "Au", "Au", "Au", "Au", "Au", "Au", "Au", "Au", "Au", "Au", "Au", "Au", "Au", "Au", "Au", "Au", "Au", "Au", "Au", "Au", "Au", "Au", "Au", "Au", "Au", "Au", "Au", "Au", "Au", "Au", "Au", "Au", "Au", "Au", "Au", "Au", "Au", "Au", "Au", "Au", "Au", "Au", "Au", "Au", "Au", "Au", "Au", "Au", "Au", "Au", "Au", "Au", "Au", "Au", "Au", "Au", "Au", "Au", "Au", "Au", "Au", "Au", "Au", "Au", "Au", "Au", "Au", "Au", "Au", "Au", "Au", "Au", "Au", "Au", "Au", "Au"], "cell": [[8.748961, -2.91632, 0.0], [2.91632, 8.748961, 0.0], [1.749792, -0.583264, 21.268301]], "positions": [[10.52832, 2.248546, 17.20622], [4.685574, 2.324675, 16.860195], [4.673985, 5.31329, 17.206249], [7.675675, 2.337467, 17.205697], [10.43812, -0.601266, 17.205359], [11.928068, 3.802462, 19.191777], [6.127068, 3.735578, 19.197805], [9.05504, 0.870618, 19.289798], [3.24663, 0.924336, 19.188972], [3.276237, 3.7679, 19.193999], [0.018773, 0.001207, 0.010574], [10.527249, -0.582976, 21.277035], [10.520151, 2.338549, 21.267928], [2.93247, 2.913242, 0.02152], [2.925372, 5.834768, 0.012413], [1.524553, 1.449329, 2.097671], [10.176384, 1.483891, 2.09545], [10.205991, 4.327455, 2.100476], [4.397581, 4.381173, 1.99965], [7.325553, 1.516214, 2.091643], [2.9243, 3.003246, 4.083229], [3.014501, 5.853057, 4.08409], [5.776946, 2.914324, 4.083752], [8.778636, -0.061499, 4.0832], [8.767047, 2.927117, 4.429254], [2.695462, 1.97962, 14.71824], [10.855504, 3.252784, 14.71735], [4.333188, 4.31359, 14.71738], [6.668658, 2.67314, 14.717902], [9.053063, 0.868845, 15.063404], [4.685056, 2.32728, 12.633801], [4.145741, 6.396571, 12.731822], [9.364015, -1.114792, 12.734627], [8.74641, 2.862464, 12.725794], [11.046468, 1.177823, 12.729601], [9.642631, -3.206745, 10.644724], [9.058894, 0.871101, 10.633778], [2.635133, 2.047729, 10.646564], [10.817488, 3.204062, 10.642885], [4.393726, 4.380691, 10.655671], [8.767564, 2.924512, 8.655648], [2.406153, 4.073968, 8.559848], [4.706211, 2.389328, 8.563655], [4.088606, 6.366584, 8.554822], [9.30688, -1.14478, 8.557627], [10.757159, 3.272172, 6.571209], [4.399557, 4.382946, 6.226045], [6.783963, 2.578652, 6.571547], [9.119432, 0.938202, 6.572069], [2.597117, 1.999008, 6.572098], [4.695679, -0.667775, 17.20622], [10.518215, 5.240995, 16.860195], [7.590305, -0.519351, 17.206249], [1.843034, -0.578853, 17.205697], [7.521799, 5.231375, 17.205359], [6.095427, 0.886142, 19.191777], [9.043388, -2.097063, 19.197805], [6.138719, 6.703259, 19.289798], [9.079271, 3.840657, 19.188972], [9.108878, 6.684221, 19.193999], [5.851414, 2.917528, 0.010574], [7.610928, 5.249665, 21.277035], [4.68751, -0.577771, 21.267928], [8.765111, 5.829563, 0.02152], [5.841692, 0.002127, 0.012413], [7.357194, 4.36565, 2.097671], [4.343743, -1.432429, 2.09545], [4.37335, 1.411135, 2.100476], [7.313901, -1.451468, 1.99965], [4.409232, 7.348855, 2.091643], [8.756941, 5.919566, 4.083229], [5.930821, 0.020416, 4.08409], [11.609587, 5.830644, 4.083752], [5.862316, 5.771142, 4.0832], [2.934406, 0.010796, 4.429254], [8.528103, 4.89594, 14.71824], [5.022863, 0.336463, 14.71735], [7.249509, -1.519051, 14.71738], [9.584978, -3.159501, 14.717902], [6.136743, 6.701486, 15.063404], [10.517697, 5.2436, 12.633801], [7.062061, 0.56393, 12.731822], [6.447695, 4.717849, 12.734627], [2.913769, -0.053857, 12.725794], [5.213827, -1.738497, 12.729601], [6.72631, 2.625896, 10.644724], [6.142574, 6.703742, 10.633778], [8.467774, 4.96405, 10.646564], [4.984847, 0.287742, 10.642885], [7.310047, -1.45195, 10.655671], [2.934923, 0.008191, 8.655648], [5.322473, -1.758673, 8.559848], [10.538852, 5.305648, 8.563655], [7.004926, 0.533943, 8.554822], [6.39056, 4.687861, 8.557627], [4.924518, 0.355851, 6.571209], [7.315878, -1.449695, 6.226045], [3.867642, 8.411293, 6.571547], [6.203112, 6.770843, 6.572069], [8.429758, 4.915328, 6.572098]]}, "relaxed_by_dft_angstrom": {"symbols": ["Au", "Au", "Au", "Au", "Au", "Au", "Au", "Au", "Au", "Au", "Au", "Au", "Au", "Au", "Au", "Au", "Au", "Au", "Au", "Au", "Au", "Au", "Au", "Au", "Au", "Au", "Au", "Au", "Au", "Au", "Au", "Au", "Au", "Au", "Au", "Au", "Au", "Au", "Au", "Au", "Au", "Au", "Au", "Au", "Au", "Au", "Au", "Au", "Au", "Au", "Au", "Au", "Au", "Au", "Au", "Au", "Au", "Au", "Au", "Au", "Au", "Au", "Au", "Au", "Au", "Au", "Au", "Au", "Au", "Au", "Au", "Au", "Au", "Au", "Au", "Au", "Au", "Au", "Au", "Au", "Au", "Au", "Au", "Au", "Au", "Au", "Au", "Au", "Au", "Au", "Au", "Au", "Au", "Au", "Au", "Au", "Au", "Au", "Au", "Au"], "cell": [[8.748961, -2.91632, 0.0], [2.91632, 8.748961, 0.0], [1.749792, -0.583264, 21.268301]], "positions": [[10.526207, 2.264002, 17.208182], [4.684093, 2.327112, 16.847706], [4.674184, 5.304876, 17.207951], [7.659124, 2.337966, 17.210229], [10.451172, -0.59909, 17.207412], [11.932421, 3.810074, 19.191038], [6.125629, 3.748337, 19.205041], [9.05925, 0.8701, 19.289341], [3.245659, 0.915497, 19.188831], [3.271506, 3.769402, 19.191925], [0.018774, 0.001207, 0.010574], [10.532606, -0.584734, 21.27878], [10.524332, 2.340078, 21.271041], [2.928289, 2.911713, 0.018408], [2.920015, 5.836526, 0.010669], [1.5202, 1.441717, 2.098411], [10.181115, 1.48239, 2.097524], [10.206961, 4.336295, 2.100617], [4.393371, 4.381691, 2.000107], [7.326992, 1.503454, 2.084407], [2.926414, 2.98779, 4.081267], [3.001449, 5.850881, 4.082037], [5.793497, 2.913825, 4.07922], [8.778437, -0.053084, 4.081498], [8.768527, 2.92468, 4.441743], [2.686326, 1.989192, 14.716188], [10.850295, 3.246172, 14.715649], [4.344153, 4.324686, 14.715418], [6.682198, 2.663608, 14.71337], [9.05571, 0.869907, 15.075893], [4.681378, 2.329391, 12.634258], [4.146825, 6.405272, 12.732562], [9.359488, -1.122446, 12.734768], [8.755216, 2.871808, 12.718558], [11.051153, 1.176186, 12.731675], [9.642631, -3.206745, 10.644724], [9.061322, 0.867369, 10.63689], [2.629792, 2.049537, 10.64482], [10.822828, 3.202255, 10.644629], [4.391299, 4.384423, 10.652558], [8.771243, 2.922401, 8.655191], [2.401467, 4.075605, 8.557774], [4.697404, 2.379983, 8.570891], [4.093133, 6.374237, 8.554681], [9.305796, -1.153481, 8.556887], [10.766295, 3.262599, 6.573261], [4.396911, 4.381885, 6.213555], [6.770423, 2.588183, 6.576078], [9.108468, 0.927105, 6.574031], [2.602325, 2.005619, 6.5738], [4.693566, -0.652319, 17.208182], [10.516734, 5.243432, 16.847706], [7.590505, -0.527765, 17.207951], [1.826484, -0.578354, 17.210229], [7.534852, 5.233551, 17.207412], [6.09978, 0.893754, 19.191038], [9.041949, -2.084303, 19.205041], [6.142929, 6.702741, 19.289341], [9.0783, 3.831817, 19.188831], [9.104147, 6.685722, 19.191925], [5.851414, 2.917528, 0.010574], [7.616285, 5.247906, 21.27878], [4.691691, -0.576242, 21.271041], [8.760929, 5.828033, 0.018408], [5.836336, 0.003885, 0.010669], [7.352841, 4.358038, 2.098411], [4.348474, -1.433931, 2.097524], [4.374321, 1.419974, 2.100617], [7.309692, -1.450949, 2.000107], [4.410671, 7.336095, 2.084407], [8.759055, 5.90411, 4.081267], [5.917769, 0.018241, 4.082037], [11.626137, 5.830146, 4.07922], [5.862116, 5.779556, 4.081498], [2.935887, 0.008359, 4.441743], [8.518966, 4.905513, 14.716188], [5.017655, 0.329852, 14.715649], [7.260473, -1.507954, 14.715418], [9.598518, -3.169032, 14.71337], [6.139389, 6.702547, 15.075893], [10.514018, 5.245711, 12.634258], [7.063145, 0.572632, 12.732562], [6.443167, 4.710195, 12.734768], [2.922576, -0.044512, 12.718558], [5.218513, -1.740134, 12.731675], [6.72631, 2.625896, 10.644724], [6.145001, 6.700009, 10.63689], [8.462433, 4.965857, 10.64482], [4.990188, 0.285934, 10.644629], [7.307619, -1.448218, 10.652558], [2.938603, 0.00608, 8.655191], [5.317788, -1.757035, 8.557774], [10.530045, 5.296304, 8.570891], [7.009453, 0.541597, 8.554681], [6.389475, 4.67916, 8.556887], [4.933654, 0.346279, 6.573261], [7.313232, -1.450756, 6.213555], [3.854103, 8.420824, 6.576078], [6.192147, 6.759746, 6.574031], [8.434966, 4.92194, 6.5738]]}}, {"cell": "Σ5(100) twist boundary with one Sr", "site": "in place of one Au, with the grains slid, 12 neighbours at 3.10–3.17 Å and the next at 3.92", "energy_from_the_grain_eV": -1.072, "k_mesh": [4, 4, 2], "energy_eV": -1306740.8826634057, "stress_GPa": [[0.71, -0.0315, -0.0497], [-0.0315, 0.6543, 0.0352], [-0.0497, 0.0352, -0.8679]], "total_site_moment_bohr_magnetons": 0.0, "start_made_by": "relaxation in the learned potential PET-OMat", "start_angstrom": {"symbols": ["Au", "Au", "Au", "Au", "Au", "Au", "Au", "Au", "Au", "Au", "Au", "Au", "Au", "Au", "Au", "Au", "Au", "Au", "Au", "Au", "Au", "Au", "Au", "Au", "Au", "Au", "Au", "Au", "Au", "Au", "Au", "Au", "Au", "Au", "Au", "Au", "Au", "Au", "Au", "Au", "Au", "Au", "Au", "Au", "Au", "Au", "Au", "Au", "Au", "Au", "Au", "Au", "Au", "Au", "Au", "Au", "Au", "Au", "Au", "Au", "Au", "Au", "Au", "Au", "Au", "Au", "Au", "Au", "Au", "Au", "Au", "Au", "Au", "Au", "Au", "Sr", "Au", "Au", "Au", "Au", "Au", "Au", "Au", "Au", "Au", "Au", "Au", "Au", "Au", "Au", "Au", "Au", "Au", "Au", "Au", "Au", "Au", "Au", "Au", "Au"], "cell": [[8.748961, -2.91632, 0.0], [2.91632, 8.748961, 0.0], [1.749792, -0.583264, 21.268301]], "positions": [[10.237713, 2.864346, 17.262805], [4.366243, 2.873783, 17.2364], [4.393969, 5.823219, 16.956783], [7.228097, 2.894372, 17.266704], [10.296117, -0.028819, 17.245284], [11.741658, 4.367909, 19.224022], [5.819149, 4.413812, 19.230508], [8.762942, 1.415348, 19.231246], [2.938702, 1.45412, 19.337712], [2.979617, 4.391941, 19.281932], [-0.288233, 0.604661, 0.074453], [10.252148, 0.024911, 21.339512], [10.239226, 2.94185, 21.277041], [2.671347, 3.50333, 0.050343], [2.639831, 6.424673, 0.059853], [1.212873, 2.099216, 2.121171], [10.006086, 2.046422, 2.12429], [9.886331, 5.001199, 2.1133], [4.097528, 4.918014, 2.110736], [7.029761, 2.06104, 2.000217], [2.647216, 3.495292, 4.419449], [2.630397, 6.515247, 4.093592], [5.674426, 3.528211, 4.085293], [8.404181, 0.613754, 4.072867], [8.500653, 3.446128, 4.102431], [2.92277, 1.468222, 15.074464], [11.33088, 2.492764, 14.753614], [4.916501, 3.755356, 14.74291], [6.914592, 1.784744, 14.749711], [9.389451, 0.505061, 14.756603], [4.916084, 1.707084, 12.73263], [4.387971, 5.840628, 12.608828], [9.679099, -1.718966, 12.729125], [9.110422, 2.345106, 12.621093], [11.432297, 0.525703, 12.728093], [9.952882, -3.760811, 10.606861], [9.362316, 0.257923, 10.592481], [2.92659, 1.460615, 10.627751], [11.123553, 2.616028, 10.602847], [4.660533, 3.775434, 10.586364], [9.016822, 2.344944, 8.557864], [2.626802, 3.49484, 8.616215], [5.013776, 1.735257, 8.522535], [4.401684, 5.908289, 8.520467], [9.621703, -1.819137, 8.513997], [11.034736, 2.566356, 6.563885], [4.616014, 3.862408, 6.539893], [7.00749, 2.056456, 6.229032], [9.38503, 0.21814, 6.55066], [2.994395, 1.533044, 6.552325], [4.352832, 0.057343, 17.25081], [10.307428, 5.844772, 17.239997], [7.321617, -0.012939, 16.953506], [1.508196, 0.045079, 17.245473], [7.309738, 5.915145, 17.259185], [5.871664, 1.42749, 19.29222], [8.771406, -1.404865, 19.290717], [5.826094, 7.291785, 19.293987], [8.770743, 4.374546, 19.207437], [8.797, 7.340769, 19.218437], [5.574727, 3.522144, 0.004985], [7.331649, 5.829298, 21.278165], [4.411118, -0.007909, 21.340948], [8.47292, 6.416653, -0.005033], [5.563713, 0.587803, 0.063375], [7.037426, 5.010272, 2.087445], [4.166659, -0.894005, 2.109367], [4.06964, 2.083886, 2.121772], [6.994831, -0.916233, 2.127721], [4.111377, 7.862104, 2.017347], [8.477574, 6.402785, 4.422378], [5.546, 0.676987, 4.081866], [11.503285, 6.455624, 4.094146], [5.493469, 6.418978, 4.082803], [2.66883, 0.502732, 4.096317], [8.751146, 4.380039, 14.995656], [5.211724, -0.527297, 14.746401], [7.708046, -1.794577, 14.742333], [9.703994, -3.764608, 14.745466], [6.18667, 6.235531, 14.764609], [10.78976, 4.710972, 12.62304], [7.305704, 0.006191, 12.604642], [6.717513, 4.029266, 12.624779], [3.184007, -0.515375, 12.730324], [5.507107, -2.338342, 12.625557], [7.000487, 2.018068, 10.611199], [6.398822, 6.134219, 10.602251], [8.754096, 4.372558, 10.624887], [5.237758, -0.261528, 10.594393], [7.605774, -2.009117, 10.589757], [3.182819, -0.55412, 8.52414], [5.537331, -2.326537, 8.644713], [10.83506, 4.6479, 8.565676], [7.321905, 0.06676, 8.51416], [6.701416, 4.019678, 8.551486], [5.209656, -0.360225, 6.548081], [7.52095, -1.997065, 6.552003], [4.08793, 7.888509, 6.22725], [6.475096, 6.049605, 6.567198], [8.813141, 4.431514, 6.584897]]}, "relaxed_by_dft_angstrom": {"symbols": ["Au", "Au", "Au", "Au", "Au", "Au", "Au", "Au", "Au", "Au", "Au", "Au", "Au", "Au", "Au", "Au", "Au", "Au", "Au", "Au", "Au", "Au", "Au", "Au", "Au", "Au", "Au", "Au", "Au", "Au", "Au", "Au", "Au", "Au", "Au", "Au", "Au", "Au", "Au", "Au", "Au", "Au", "Au", "Au", "Au", "Au", "Au", "Au", "Au", "Au", "Au", "Au", "Au", "Au", "Au", "Au", "Au", "Au", "Au", "Au", "Au", "Au", "Au", "Au", "Au", "Au", "Au", "Au", "Au", "Au", "Au", "Au", "Au", "Au", "Au", "Sr", "Au", "Au", "Au", "Au", "Au", "Au", "Au", "Au", "Au", "Au", "Au", "Au", "Au", "Au", "Au", "Au", "Au", "Au", "Au", "Au", "Au", "Au", "Au", "Au"], "cell": [[8.748961, -2.91632, 0.0], [2.91632, 8.748961, 0.0], [1.749792, -0.583264, 21.268301]], "positions": [[10.247523, 2.866514, 17.276326], [4.383012, 2.866985, 17.239499], [4.391965, 5.835354, 16.943427], [7.257138, 2.891341, 17.27297], [10.28462, -0.00959, 17.237415], [11.73985, 4.362018, 19.227979], [5.815157, 4.40737, 19.223757], [8.755487, 1.424499, 19.242697], [2.943899, 1.464102, 19.326651], [2.981766, 4.377284, 19.281568], [-0.293307, 0.609331, 0.068707], [10.245128, 0.0253, 21.339217], [10.235871, 2.937413, 21.279828], [2.676887, 3.506727, 0.053567], [2.642011, 6.420324, 0.055687], [1.2201, 2.096286, 2.114981], [9.992426, 2.03872, 2.119161], [9.887839, 4.985352, 2.11452], [4.101083, 4.928051, 2.114075], [7.019761, 2.075538, 2.010976], [2.647303, 3.518828, 4.434252], [2.643059, 6.499548, 4.093149], [5.640422, 3.526922, 4.092053], [8.414678, 0.593263, 4.07059], [8.495679, 3.446284, 4.088747], [2.937244, 1.456623, 15.077047], [11.318457, 2.509936, 14.762843], [4.894064, 3.743686, 14.736855], [6.916324, 1.812281, 14.753875], [9.39588, 0.482279, 14.729942], [4.919366, 1.717257, 12.730237], [4.380003, 5.83073, 12.609779], [9.690299, -1.715805, 12.728904], [9.078553, 2.33707, 12.638883], [11.419443, 0.541876, 12.713675], [9.954184, -3.764127, 10.606098], [9.353895, 0.258965, 10.594576], [2.931366, 1.453979, 10.623059], [11.099531, 2.617108, 10.603014], [4.659594, 3.771202, 10.592171], [9.002897, 2.339321, 8.552075], [2.623891, 3.492668, 8.617876], [5.01977, 1.752013, 8.510071], [4.39217, 5.887557, 8.533832], [9.632631, -1.811604, 8.507622], [11.034783, 2.586927, 6.566578], [4.627629, 3.857291, 6.560485], [7.020381, 2.044089, 6.213211], [9.38062, 0.247439, 6.557049], [2.980947, 1.518604, 6.548464], [4.349362, 0.024435, 17.233229], [10.294758, 5.857155, 17.271867], [7.317806, 0.000979, 16.938069], [1.508016, 0.053501, 17.233163], [7.282487, 5.903799, 17.271343], [5.857302, 1.420836, 19.286479], [8.781417, -1.408777, 19.279301], [5.821446, 7.308752, 19.300186], [8.771611, 4.385789, 19.22302], [8.797806, 7.339971, 19.223544], [5.565936, 3.528523, 0.010279], [7.326898, 5.831535, 21.283526], [4.410775, -0.008377, 21.337302], [8.480627, 6.417835, 0.004297], [5.565637, 0.585216, 0.057431], [7.046237, 5.009389, 2.095469], [4.157674, -0.897511, 2.108001], [4.073682, 2.074359, 2.120807], [6.998524, -0.910746, 2.123007], [4.103409, 7.877624, 2.020559], [8.485649, 6.423774, 4.435925], [5.558719, 0.665345, 4.083242], [11.469956, 6.444619, 4.090336], [5.508522, 6.413918, 4.080796], [2.664615, 0.517174, 4.076422], [8.762635, 4.377295, 15.009064], [5.22148, -0.503008, 14.731563], [7.697154, -1.821423, 14.751069], [9.712705, -3.753132, 14.739215], [6.202526, 6.226512, 14.752315], [10.793832, 4.695153, 12.629342], [7.299265, -0.006984, 12.607187], [6.725761, 4.059722, 12.628632], [3.186662, -0.538732, 12.728158], [5.523782, -2.342596, 12.61713], [6.992517, 2.02667, 10.614455], [6.40068, 6.137186, 10.601044], [8.762933, 4.36171, 10.621189], [5.228784, -0.255509, 10.59467], [7.620508, -2.024793, 10.598219], [3.186634, -0.564412, 8.518481], [5.550245, -2.329982, 8.647471], [10.845055, 4.656687, 8.553239], [7.309997, 0.041713, 8.535197], [6.706775, 4.040387, 8.551582], [5.218482, -0.340642, 6.551309], [7.541239, -2.003505, 6.566442], [4.110929, 7.874451, 6.208419], [6.482883, 6.070764, 6.566136], [8.804605, 4.41795, 6.579312]]}}, {"cell": "Σ5(100) twist boundary with one Sr", "site": "in place of one Au, 0.6 Å from site 4, with like sites only 2.85 Å apart, 12 neighbours at 3.05–3.48 Å and the next at 3.80", "energy_from_the_grain_eV": -0.725, "k_mesh": [4, 4, 2], "energy_eV": -1306740.4724900583, "stress_GPa": [[-0.2335, -0.03, -0.4035], [-0.03, 0.0067, 0.0806], [-0.4035, 0.0806, -1.4548]], "total_site_moment_bohr_magnetons": 0.0, "start_made_by": "relaxation in the learned potential PET-OMat", "start_angstrom": {"symbols": ["Au", "Au", "Au", "Au", "Au", "Au", "Au", "Au", "Au", "Au", "Au", "Au", "Au", "Au", "Au", "Au", "Au", "Au", "Au", "Au", "Au", "Au", "Au", "Au", "Au", "Au", "Au", "Au", "Au", "Au", "Au", "Sr", "Au", "Au", "Au", "Au", "Au", "Au", "Au", "Au", "Au", "Au", "Au", "Au", "Au", "Au", "Au", "Au", "Au", "Au", "Au", "Au", "Au", "Au", "Au", "Au", "Au", "Au", "Au", "Au", "Au", "Au", "Au", "Au", "Au", "Au", "Au", "Au", "Au", "Au", "Au", "Au", "Au", "Au", "Au", "Au", "Au", "Au", "Au", "Au", "Au", "Au", "Au", "Au", "Au", "Au", "Au", "Au", "Au", "Au", "Au", "Au", "Au", "Au", "Au", "Au", "Au", "Au", "Au", "Au"], "cell": [[8.748961, -2.91632, 0.0], [2.91632, 8.748961, 0.0], [1.749792, -0.583264, 21.268301]], "positions": [[10.876982, 2.200832, 17.369255], [5.049851, 2.440595, 17.19787], [4.958372, 5.377929, 16.970611], [7.952413, 2.302461, 17.141896], [10.89554, -0.628568, 17.38219], [12.291859, 3.772344, 19.243026], [6.395433, 3.810263, 19.284472], [9.284771, 0.797408, 19.29215], [3.527359, 0.804138, 19.269352], [3.552902, 3.757846, 19.349205], [0.253223, -0.021306, 0.027606], [10.756172, -0.641094, 21.306278], [10.758582, 2.281259, 21.311205], [3.174692, 2.880062, 0.067694], [3.183584, 5.854404, 0.044773], [1.719799, 1.407733, 2.087289], [10.38492, 1.456781, 2.124876], [10.412804, 4.300132, 2.087475], [4.572847, 4.38916, 2.022795], [7.543114, 1.427028, 2.10333], [3.128049, 2.945885, 4.061465], [3.170547, 5.84404, 4.123084], [5.96073, 2.892452, 3.999995], [8.981654, -0.124703, 4.084539], [8.864971, 2.886489, 4.389475], [1.749265, 1.631884, 14.790704], [10.257535, 3.050222, 14.910019], [3.511315, 3.807756, 15.214435], [6.501711, 3.001175, 14.838591], [8.567543, 0.837882, 14.834496], [4.534864, 2.673419, 12.745237], [4.114991, 6.401857, 13.318328], [8.836745, -1.210195, 12.635374], [8.618804, 2.806857, 12.637989], [10.780875, 1.005982, 12.801696], [9.498456, -3.185982, 10.672877], [8.879295, 0.843685, 10.599166], [2.484277, 2.162442, 10.57428], [10.720074, 3.114317, 10.645788], [4.284896, 4.440074, 10.629408], [8.698923, 2.893716, 8.573734], [2.305676, 4.090606, 8.49242], [4.550272, 2.388725, 8.465837], [3.952678, 6.423228, 8.598946], [9.179344, -1.133118, 8.531581], [10.709955, 3.253269, 6.524134], [4.387101, 4.350928, 6.209077], [6.685375, 2.560531, 6.546016], [8.99537, 0.941562, 6.540769], [2.443797, 2.006104, 6.487936], [5.048512, -0.497944, 17.282229], [10.578311, 5.043576, 17.299542], [8.007338, -0.706342, 17.148639], [1.77538, -0.514825, 16.865453], [7.766543, 5.190129, 17.232811], [6.445649, 0.907127, 19.23544], [9.30803, -2.128305, 19.222204], [6.358909, 6.724451, 19.163495], [9.26297, 3.683587, 19.323642], [9.292538, 6.690101, 19.237763], [6.074002, 2.868081, 0.081212], [7.838148, 5.234361, 21.302131], [4.916485, -0.631431, 21.278964], [8.980295, 5.784789, 0.007891], [6.059457, -0.043243, 0.013837], [7.559822, 4.32307, 2.082974], [4.545062, -1.469418, 2.106769], [4.573714, 1.367929, 2.085899], [7.47621, -1.481631, 1.999301], [4.620561, 7.293642, 2.114887], [8.955813, 5.861629, 4.057594], [6.071906, 0.005219, 4.102559], [11.778584, 5.805245, 4.034601], [6.083219, 5.716099, 4.105211], [2.995815, -0.030587, 4.388814], [8.42749, 5.065927, 14.584319], [4.457348, 0.919127, 14.902495], [6.49567, -0.99543, 14.87274], [8.441634, -3.032852, 14.855653], [6.540751, 6.970538, 15.239085], [10.181164, 5.191838, 12.421671], [6.654999, 0.736755, 12.656787], [6.504753, 4.669636, 12.528919], [2.820745, 0.287093, 12.608928], [4.930316, -1.592843, 12.645635], [6.579903, 2.635758, 10.518166], [5.968435, 6.759038, 10.610454], [8.301415, 4.984083, 10.387061], [4.801822, 0.385887, 10.554607], [7.047081, -1.410601, 10.534386], [2.809757, 0.053914, 8.621352], [5.196385, -1.730515, 8.400889], [10.405158, 5.291819, 8.515373], [6.870976, 0.557427, 8.497018], [6.243448, 4.69644, 8.461938], [4.829879, 0.34928, 6.483148], [7.298289, -1.460107, 6.202605], [3.733731, 8.427852, 6.601627], [6.012747, 6.795193, 6.559976], [8.2929, 4.900825, 6.478896]]}, "relaxed_by_dft_angstrom": {"symbols": ["Au", "Au", "Au", "Au", "Au", "Au", "Au", "Au", "Au", "Au", "Au", "Au", "Au", "Au", "Au", "Au", "Au", "Au", "Au", "Au", "Au", "Au", "Au", "Au", "Au", "Au", "Au", "Au", "Au", "Au", "Au", "Sr", "Au", "Au", "Au", "Au", "Au", "Au", "Au", "Au", "Au", "Au", "Au", "Au", "Au", "Au", "Au", "Au", "Au", "Au", "Au", "Au", "Au", "Au", "Au", "Au", "Au", "Au", "Au", "Au", "Au", "Au", "Au", "Au", "Au", "Au", "Au", "Au", "Au", "Au", "Au", "Au", "Au", "Au", "Au", "Au", "Au", "Au", "Au", "Au", "Au", "Au", "Au", "Au", "Au", "Au", "Au", "Au", "Au", "Au", "Au", "Au", "Au", "Au", "Au", "Au", "Au", "Au", "Au", "Au"], "cell": [[8.748961, -2.91632, 0.0], [2.91632, 8.748961, 0.0], [1.749792, -0.583264, 21.268301]], "positions": [[10.859918, 2.206393, 17.349793], [5.018074, 2.428702, 17.198276], [4.952917, 5.37644, 16.971742], [7.941908, 2.293561, 17.134205], [10.828787, -0.612282, 17.373588], [12.280352, 3.759912, 19.246592], [6.382358, 3.791459, 19.273023], [9.278067, 0.816384, 19.298102], [3.499555, 0.813422, 19.249175], [3.54927, 3.759467, 19.330377], [0.258217, -0.032378, 0.029161], [10.756898, -0.635295, 21.299318], [10.754965, 2.284793, 21.298177], [3.17308, 2.873129, 0.058652], [3.185605, 5.844077, 0.046659], [1.719726, 1.407598, 2.08222], [10.392587, 1.453313, 2.106295], [10.412746, 4.299405, 2.081161], [4.587807, 4.379336, 2.017031], [7.547101, 1.44, 2.110722], [3.127472, 2.94805, 4.053211], [3.163005, 5.838766, 4.108148], [5.954803, 2.885099, 4.009546], [8.989498, -0.118106, 4.083392], [8.868581, 2.890115, 4.382438], [1.798476, 1.588418, 14.797128], [10.250554, 3.075599, 14.894876], [3.486389, 3.808736, 15.210686], [6.478597, 3.003043, 14.839274], [8.592226, 0.820012, 14.827922], [4.546794, 2.668456, 12.735556], [4.124413, 6.39991, 13.340532], [8.888278, -1.217432, 12.632971], [8.609672, 2.803885, 12.63613], [10.785029, 1.022491, 12.793491], [9.494915, -3.205065, 10.666587], [8.880343, 0.848608, 10.597516], [2.494473, 2.172968, 10.563876], [10.713677, 3.129627, 10.640882], [4.276746, 4.451236, 10.638135], [8.683771, 2.903279, 8.580922], [2.300827, 4.105238, 8.488312], [4.549292, 2.393025, 8.463537], [3.953416, 6.417825, 8.582688], [9.183207, -1.127275, 8.526418], [10.705496, 3.271775, 6.515036], [4.376672, 4.360026, 6.207433], [6.680503, 2.563726, 6.55274], [8.998163, 0.955253, 6.540255], [2.453219, 2.014736, 6.489361], [5.039615, -0.507944, 17.278386], [10.596594, 5.064876, 17.32867], [7.973664, -0.670572, 17.16656], [1.802716, -0.518711, 16.900403], [7.760721, 5.177151, 17.228847], [6.425281, 0.89864, 19.244645], [9.299413, -2.1303, 19.238729], [6.3564, 6.714899, 19.171129], [9.247221, 3.700317, 19.31453], [9.290293, 6.691635, 19.244774], [6.073849, 2.865804, 0.083134], [7.833347, 5.237985, 21.300237], [4.912567, -0.627158, 21.276474], [8.982506, 5.785098, 0.012191], [6.066265, -0.040406, 0.026238], [7.563364, 4.327299, 2.085916], [4.559307, -1.47537, 2.104752], [4.570126, 1.357067, 2.094757], [7.494415, -1.48233, 2.00255], [4.632377, 7.298728, 2.123836], [8.957881, 5.86449, 4.063255], [6.079699, -0.000997, 4.106153], [11.778932, 5.802341, 4.036014], [6.080188, 5.715828, 4.103687], [3.008845, -0.028417, 4.387867], [8.408427, 5.056425, 14.578497], [4.495388, 0.912163, 14.87275], [6.495167, -1.024119, 14.875493], [8.439893, -3.02146, 14.876308], [6.529005, 6.971287, 15.247983], [10.198907, 5.190523, 12.444405], [6.687751, 0.707941, 12.658], [6.498887, 4.675772, 12.520673], [2.81521, 0.285249, 12.588541], [4.917515, -1.58554, 12.651766], [6.57084, 2.628716, 10.522407], [5.9645, 6.7594, 10.60809], [8.313854, 4.989277, 10.406379], [4.813929, 0.373734, 10.551298], [7.068658, -1.425095, 10.545854], [2.800987, 0.057175, 8.624932], [5.191617, -1.728743, 8.416347], [10.409238, 5.303657, 8.503173], [6.877106, 0.54668, 8.499591], [6.240855, 4.696127, 8.471992], [4.835028, 0.349173, 6.492199], [7.30438, -1.463461, 6.206526], [3.753137, 8.427708, 6.588956], [6.023942, 6.795935, 6.559945], [8.292123, 4.903945, 6.489228]]}}], "run_times": ["r²SCAN equation of state in the DFT code (1 atoms): 14 s on 16 vCPUs (Intel Xeon).", "vibrations with the learned potential PET-OMat (108 atoms): 68 s on 16 vCPUs (Intel Xeon).", "search for sites, and vibrations, with the learned potential PET-OMat, 4 runs (96 to 108 atoms): 91 to 258 s each on 16 vCPUs (AMD EPYC).", "r²SCAN relaxation, 7 runs (96 to 108 atoms): 135 to 301 s each on 16 vCPUs (AMD EPYC, Intel Xeon).", "search for the boundary's structure with the learned potential PET-OMat, 3 runs (96 to 100 atoms): 54 to 71 s each on 16 vCPUs (AMD EPYC, Intel Xeon).", "r²SCAN relaxation, 6 runs (96 to 100 atoms): 173 to 424 s each on 60 vCPUs (AMD EPYC)."]}